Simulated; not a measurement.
{"series": "XPS shifts: added H atoms in amorphous In–Zn oxide (In:Zn = 1:1)", "what_changes": "the site", "about": "These values are gathered from the members' own records, and the series may have further members that aren't given here. A pair of members is compared in the methods that have both. The methods disagree on it if two put it in opposite orders, each by more than any stated margin, and it's otherwise too close to tell if one is within that margin. Signs are counted likewise. A percentage is null where the mean size is within the margin. Agreement between methods doesn't show that they're right.", "quantities": [{"quantity": "the change from the perfect film in the mean initial-state shift of the O within 4 Å of the defect at charge −1, in eV", "methods_and_checks": ["Plane-wave PAW DFT in VASP 6.6.1, with the potentials In_d, Ga_d_GW, Zn, O and H, at 450 eV, in a periodic amorphous cell of about 72 metal atoms, made self-consistent at the one k-point (¼, ¼, ¼). Each run begins with a rough one in PBEsol, which in a charged cell gives a BRMIX warning, as it starts from neutral atoms. Every run is a single point at a structure that r²SCAN relaxed in our DFT code, in a cell that a learned potential had quenched. A defect's structure is a minimum from a search about one site. It needn't be the lowest there, nor its charge the stable one. The cell has one defect for about 100 O, and a uniform background cancels any charge. Its O are matched to the perfect film's by the least movement, which also names any vacant site, and a distance from the defect is from the nearest of that site and its H. r²SCAN and LAK are meta-GGAs, and HSE06 is a screened hybrid. A shift is a core electron's binding energy, as XPS sees it, less its element's mean in the perfect cell. An initial-state shift has no hole, and is that of the depth of r²SCAN's 1s level, for the metals too. A shift with the hole comes from the cost in total energy of taking an electron from one atom's O 1s, In 3d, Ga 2p or Zn 2p shell and out of the cell, while the valence electrons relax, without spin, and the atoms and the other core electrons are held. That cost less the 1s level's depth is set against its mean over eight O, or two atoms of that metal, drawn at random from the perfect cell, and the difference is added to the initial-state shift. A defect's cell is aligned with the perfect one on the levels of the half of the atoms that lie furthest from the defect. The atoms described are any hydroxyl's O, the nearest metal to any H on metal and, where electrons are trapped, the nearby metal or pair of metals whose spheres gain most s electrons in r²SCAN. Beside an H, those must also match the metals that hold the electrons in our DFT code. If that leaves no O or no metal, the most changed one is added, which is that within 4 Å whose 1s level the defect moves most, up or down. In, Ga and Zn count as bonded to O within 2.65, 2.35 and 2.5 Å, and to H within 2.45, 2.2 and 2.25, and H to O within 1.3. An initial-state shift can have the wrong sign beside a defect: in our first 450 or so defects, r²SCAN's hole added 0.4 to 1.0 eV at a hydroxyl, and took 0.3 to 1.0 eV from a metal with trapped electrons, 0.2 ± 0.1 from a hydride's metal and 0.1 ± 0.2 from an O beside a vacancy. Beside a charged defect that was alone, with no free carriers, the shifts would be roughly 0.2 eV higher for each positive charge and lower for each negative one, which can be 100% of them, and that isn't added. The few drawn atoms leave the zero of the shifts with a hole unsure by about 0.04 eV, or 8% of a shift of 0.5 eV. In five defects' cells, a cutoff of 600 eV or four k-points moved r²SCAN's shifts by at most 0.01 eV, or 2% of their mean size. Between gases, such shifts were within about 5% of those of PySCF with all electrons, though each metal had only two or three gases. No larger cell was tried, and no second code has repeated a film. Against hydroxyls' measured O 1s shifts in eight crystalline hydroxides and oxyhydroxides, r²SCAN's were 14% (0.16 eV) off on average, mostly too small, which passes our bar of 25%. LAK's and HSE06's were 12% off. In amorphous InGaZnO₄, ZnGa₂O₄ and ZnAl₂O₄, seven separations of O 1s from a metal's line, less the same in that metal's own oxide, were 92% (0.23 eV) off in r²SCAN, which misses that bar, though the sources themselves scatter by 0.1 to 0.3 eV. The shifts of metal–metal bonds in GaSe and InSe had the right sign and were 33% too small, but are too few for a test. No shift at a vacancy or a hydride was checked."], "members": [{"member": "cell 1, site 74", "note": "Its form is of a sort that usually isn't the lowest at this charge.", "r²SCAN": -0.12}, {"member": "cell 1, site 76", "note": "Its form is of a sort that usually isn't the lowest at this charge.", "r²SCAN": -0.1}, {"member": "cell 1, site 87", "note": "Its form leaves a lasting rearrangement of the film. Its form is of a sort that usually isn't the lowest at this charge.", "r²SCAN": -0.03}, {"member": "cell 1, site 97", "note": "Its form leaves a lasting rearrangement of the film. Its form is of a sort that usually isn't the lowest at this charge.", "r²SCAN": 0.03}, {"member": "cell 2, site 108", "note": "Its form is of a sort that usually isn't the lowest at this charge.", "r²SCAN": -0.14}, {"member": "cell 2, site 135", "note": "Its form leaves a lasting rearrangement of the film. Its form is of a sort that usually isn't the lowest at this charge.", "r²SCAN": 0.01}, {"member": "cell 2, site 75", "note": "Its form is of a sort that usually isn't the lowest at this charge.", "r²SCAN": 0.03}, {"member": "cell 2, site 93", "note": "Its form leaves a lasting rearrangement of the film. Its form is of a sort that usually isn't the lowest at this charge.", "r²SCAN": -0.12}, {"member": "cell 3, site 123", "note": "Its form is of a sort that usually isn't the lowest at this charge.", "r²SCAN": -0.14}, {"member": "cell 3, site 139", "note": "Its form is of a sort that usually isn't the lowest at this charge.", "r²SCAN": -0.09}, {"member": "cell 3, site 153", "note": "Its form is of a sort that usually isn't the lowest at this charge.", "r²SCAN": -0.2}, {"member": "cell 3, site 90", "note": "Its form is shallow in r²SCAN, and may ionise in a larger cell. Its form is of a sort that usually isn't the lowest at this charge.", "r²SCAN": -0.14}, {"member": "cell 4, site 109", "note": "Its form is of a sort that usually isn't the lowest at this charge.", "r²SCAN": -0.07}, {"member": "cell 4, site 126", "note": "Its form is of a sort that usually isn't the lowest at this charge.", "r²SCAN": -0.09}, {"member": "cell 4, site 139", "note": "Its form is of a sort that usually isn't the lowest at this charge.", "r²SCAN": -0.14}, {"member": "cell 4, site 161", "note": "Its form leaves a lasting rearrangement of the film. Its form is of a sort that usually isn't the lowest at this charge.", "r²SCAN": -0.02}, {"member": "cell 5, site 105", "note": "Its form is of a sort that usually isn't the lowest at this charge.", "r²SCAN": -0.12}, {"member": "cell 5, site 127", "note": "Its form lies over another that a wider search found at its site. Its form is of a sort that usually isn't the lowest at this charge.", "r²SCAN": -0.11}, {"member": "cell 5, site 127, from a later search", "note": "Its form leaves a lasting rearrangement of the film. Its form is of a sort that usually isn't the lowest at this charge.", "r²SCAN": 0.11}, {"member": "cell 5, site 148", "note": "Its form leaves a lasting rearrangement of the film. Its form is of a sort that usually isn't the lowest at this charge.", "r²SCAN": -0.13}, {"member": "cell 5, site 97", "note": "Its form is of a sort that usually isn't the lowest at this charge.", "r²SCAN": -0.18}, {"member": "cell 6, site 116", "note": "Its form is of a sort that usually isn't the lowest at this charge."}, {"member": "cell 6, site 132", "note": "Its form is of a sort that usually isn't the lowest at this charge.", "r²SCAN": -0.14}, {"member": "cell 6, site 148", "note": "Its form leaves a lasting rearrangement of the film. Its form is of a sort that usually isn't the lowest at this charge.", "r²SCAN": -0.07}, {"member": "cell 6, site 82", "note": "Its form is of a sort that usually isn't the lowest at this charge."}, {"member": "cell 7, site 108", "note": "Its form is of a sort that usually isn't the lowest at this charge. Its form relaxes to another structure in HSE06.", "r²SCAN": -0.15}, {"member": "cell 7, site 131", "note": "Its form leaves a lasting rearrangement of the film. Its form is of a sort that usually isn't the lowest at this charge.", "r²SCAN": -0.18}, {"member": "cell 7, site 147", "note": "Its form leaves a lasting rearrangement of the film. Its form is of a sort that usually isn't the lowest at this charge.", "r²SCAN": 0.1}, {"member": "cell 7, site 151", "note": "Its form leaves a lasting rearrangement of the film. Its form is of a sort that usually isn't the lowest at this charge.", "r²SCAN": -0.16}]}, {"quantity": "the change from the perfect film in the number of the cell's O with an initial-state shift of over +0.8 eV at charge −1", "methods_and_checks": ["Plane-wave PAW DFT in VASP 6.6.1, with the potentials In_d, Ga_d_GW, Zn, O and H, at 450 eV, in a periodic amorphous cell of about 72 metal atoms, made self-consistent at the one k-point (¼, ¼, ¼). Each run begins with a rough one in PBEsol, which in a charged cell gives a BRMIX warning, as it starts from neutral atoms. Every run is a single point at a structure that r²SCAN relaxed in our DFT code, in a cell that a learned potential had quenched. A defect's structure is a minimum from a search about one site. It needn't be the lowest there, nor its charge the stable one. The cell has one defect for about 100 O, and a uniform background cancels any charge. Its O are matched to the perfect film's by the least movement, which also names any vacant site, and a distance from the defect is from the nearest of that site and its H. r²SCAN and LAK are meta-GGAs, and HSE06 is a screened hybrid. A shift is a core electron's binding energy, as XPS sees it, less its element's mean in the perfect cell. An initial-state shift has no hole, and is that of the depth of r²SCAN's 1s level, for the metals too. A shift with the hole comes from the cost in total energy of taking an electron from one atom's O 1s, In 3d, Ga 2p or Zn 2p shell and out of the cell, while the valence electrons relax, without spin, and the atoms and the other core electrons are held. That cost less the 1s level's depth is set against its mean over eight O, or two atoms of that metal, drawn at random from the perfect cell, and the difference is added to the initial-state shift. A defect's cell is aligned with the perfect one on the levels of the half of the atoms that lie furthest from the defect. The atoms described are any hydroxyl's O, the nearest metal to any H on metal and, where electrons are trapped, the nearby metal or pair of metals whose spheres gain most s electrons in r²SCAN. Beside an H, those must also match the metals that hold the electrons in our DFT code. If that leaves no O or no metal, the most changed one is added, which is that within 4 Å whose 1s level the defect moves most, up or down. In, Ga and Zn count as bonded to O within 2.65, 2.35 and 2.5 Å, and to H within 2.45, 2.2 and 2.25, and H to O within 1.3. An initial-state shift can have the wrong sign beside a defect: in our first 450 or so defects, r²SCAN's hole added 0.4 to 1.0 eV at a hydroxyl, and took 0.3 to 1.0 eV from a metal with trapped electrons, 0.2 ± 0.1 from a hydride's metal and 0.1 ± 0.2 from an O beside a vacancy. Beside a charged defect that was alone, with no free carriers, the shifts would be roughly 0.2 eV higher for each positive charge and lower for each negative one, which can be 100% of them, and that isn't added. The few drawn atoms leave the zero of the shifts with a hole unsure by about 0.04 eV, or 8% of a shift of 0.5 eV. In five defects' cells, a cutoff of 600 eV or four k-points moved r²SCAN's shifts by at most 0.01 eV, or 2% of their mean size. Between gases, such shifts were within about 5% of those of PySCF with all electrons, though each metal had only two or three gases. No larger cell was tried, and no second code has repeated a film. Against hydroxyls' measured O 1s shifts in eight crystalline hydroxides and oxyhydroxides, r²SCAN's were 14% (0.16 eV) off on average, mostly too small, which passes our bar of 25%. LAK's and HSE06's were 12% off. In amorphous InGaZnO₄, ZnGa₂O₄ and ZnAl₂O₄, seven separations of O 1s from a metal's line, less the same in that metal's own oxide, were 92% (0.23 eV) off in r²SCAN, which misses that bar, though the sources themselves scatter by 0.1 to 0.3 eV. The shifts of metal–metal bonds in GaSe and InSe had the right sign and were 33% too small, but are too few for a test. No shift at a vacancy or a hydride was checked."], "members": [{"member": "cell 1, site 74", "note": "Its form is of a sort that usually isn't the lowest at this charge.", "r²SCAN": 0.0}, {"member": "cell 1, site 76", "note": "Its form is of a sort that usually isn't the lowest at this charge.", "r²SCAN": 0.0}, {"member": "cell 1, site 87", "note": "Its form leaves a lasting rearrangement of the film. Its form is of a sort that usually isn't the lowest at this charge.", "r²SCAN": 0.0}, {"member": "cell 1, site 97", "note": "Its form leaves a lasting rearrangement of the film. Its form is of a sort that usually isn't the lowest at this charge.", "r²SCAN": 0.0}, {"member": "cell 2, site 108", "note": "Its form is of a sort that usually isn't the lowest at this charge.", "r²SCAN": 0.0}, {"member": "cell 2, site 135", "note": "Its form leaves a lasting rearrangement of the film. Its form is of a sort that usually isn't the lowest at this charge.", "r²SCAN": 0.0}, {"member": "cell 2, site 75", "note": "Its form is of a sort that usually isn't the lowest at this charge.", "r²SCAN": 0.0}, {"member": "cell 2, site 93", "note": "Its form leaves a lasting rearrangement of the film. Its form is of a sort that usually isn't the lowest at this charge.", "r²SCAN": 0.0}, {"member": "cell 3, site 123", "note": "Its form is of a sort that usually isn't the lowest at this charge.", "r²SCAN": -1.0}, {"member": "cell 3, site 139", "note": "Its form is of a sort that usually isn't the lowest at this charge.", "r²SCAN": 0.0}, {"member": "cell 3, site 153", "note": "Its form is of a sort that usually isn't the lowest at this charge.", "r²SCAN": -1.0}, {"member": "cell 3, site 90", "note": "Its form is shallow in r²SCAN, and may ionise in a larger cell. Its form is of a sort that usually isn't the lowest at this charge.", "r²SCAN": 0.0}, {"member": "cell 4, site 109", "note": "Its form is of a sort that usually isn't the lowest at this charge.", "r²SCAN": 0.0}, {"member": "cell 4, site 126", "note": "Its form is of a sort that usually isn't the lowest at this charge.", "r²SCAN": 0.0}, {"member": "cell 4, site 139", "note": "Its form is of a sort that usually isn't the lowest at this charge.", "r²SCAN": 0.0}, {"member": "cell 4, site 161", "note": "Its form leaves a lasting rearrangement of the film. Its form is of a sort that usually isn't the lowest at this charge.", "r²SCAN": 0.0}, {"member": "cell 5, site 105", "note": "Its form is of a sort that usually isn't the lowest at this charge.", "r²SCAN": 0.0}, {"member": "cell 5, site 127", "note": "Its form lies over another that a wider search found at its site. Its form is of a sort that usually isn't the lowest at this charge.", "r²SCAN": 0.0}, {"member": "cell 5, site 127, from a later search", "note": "Its form leaves a lasting rearrangement of the film. Its form is of a sort that usually isn't the lowest at this charge.", "r²SCAN": 0.0}, {"member": "cell 5, site 148", "note": "Its form leaves a lasting rearrangement of the film. Its form is of a sort that usually isn't the lowest at this charge.", "r²SCAN": 0.0}, {"member": "cell 5, site 97", "note": "Its form is of a sort that usually isn't the lowest at this charge.", "r²SCAN": 0.0}, {"member": "cell 6, site 116", "note": "Its form is of a sort that usually isn't the lowest at this charge.", "r²SCAN": 0.0}, {"member": "cell 6, site 132", "note": "Its form is of a sort that usually isn't the lowest at this charge.", "r²SCAN": 0.0}, {"member": "cell 6, site 148", "note": "Its form leaves a lasting rearrangement of the film. Its form is of a sort that usually isn't the lowest at this charge.", "r²SCAN": 0.0}, {"member": "cell 6, site 82", "note": "Its form is of a sort that usually isn't the lowest at this charge.", "r²SCAN": 0.0}, {"member": "cell 7, site 108", "note": "Its form is of a sort that usually isn't the lowest at this charge. Its form relaxes to another structure in HSE06.", "r²SCAN": 0.0}, {"member": "cell 7, site 131", "note": "Its form leaves a lasting rearrangement of the film. Its form is of a sort that usually isn't the lowest at this charge.", "r²SCAN": 0.0}, {"member": "cell 7, site 147", "note": "Its form leaves a lasting rearrangement of the film. Its form is of a sort that usually isn't the lowest at this charge.", "r²SCAN": 0.0}, {"member": "cell 7, site 151", "note": "Its form leaves a lasting rearrangement of the film. Its form is of a sort that usually isn't the lowest at this charge.", "r²SCAN": 1.0}]}, {"quantity": "the change from the perfect film in the mean initial-state shift of the O other than a hydroxyl's within 4 Å of the defect at charge −1 (with two electrons trapped on metals), in eV", "methods_and_checks": ["Plane-wave PAW DFT in VASP 6.6.1, with the potentials In_d, Ga_d_GW, Zn, O and H, at 450 eV, in a periodic amorphous cell of about 72 metal atoms, made self-consistent at the one k-point (¼, ¼, ¼). Each run begins with a rough one in PBEsol, which in a charged cell gives a BRMIX warning, as it starts from neutral atoms. Every run is a single point at a structure that r²SCAN relaxed in our DFT code, in a cell that a learned potential had quenched. A defect's structure is a minimum from a search about one site. It needn't be the lowest there, nor its charge the stable one. The cell has one defect for about 100 O, and a uniform background cancels any charge. Its O are matched to the perfect film's by the least movement, which also names any vacant site, and a distance from the defect is from the nearest of that site and its H. r²SCAN and LAK are meta-GGAs, and HSE06 is a screened hybrid. A shift is a core electron's binding energy, as XPS sees it, less its element's mean in the perfect cell. An initial-state shift has no hole, and is that of the depth of r²SCAN's 1s level, for the metals too. A shift with the hole comes from the cost in total energy of taking an electron from one atom's O 1s, In 3d, Ga 2p or Zn 2p shell and out of the cell, while the valence electrons relax, without spin, and the atoms and the other core electrons are held. That cost less the 1s level's depth is set against its mean over eight O, or two atoms of that metal, drawn at random from the perfect cell, and the difference is added to the initial-state shift. A defect's cell is aligned with the perfect one on the levels of the half of the atoms that lie furthest from the defect. The atoms described are any hydroxyl's O, the nearest metal to any H on metal and, where electrons are trapped, the nearby metal or pair of metals whose spheres gain most s electrons in r²SCAN. Beside an H, those must also match the metals that hold the electrons in our DFT code. If that leaves no O or no metal, the most changed one is added, which is that within 4 Å whose 1s level the defect moves most, up or down. In, Ga and Zn count as bonded to O within 2.65, 2.35 and 2.5 Å, and to H within 2.45, 2.2 and 2.25, and H to O within 1.3. An initial-state shift can have the wrong sign beside a defect: in our first 450 or so defects, r²SCAN's hole added 0.4 to 1.0 eV at a hydroxyl, and took 0.3 to 1.0 eV from a metal with trapped electrons, 0.2 ± 0.1 from a hydride's metal and 0.1 ± 0.2 from an O beside a vacancy. Beside a charged defect that was alone, with no free carriers, the shifts would be roughly 0.2 eV higher for each positive charge and lower for each negative one, which can be 100% of them, and that isn't added. The few drawn atoms leave the zero of the shifts with a hole unsure by about 0.04 eV, or 8% of a shift of 0.5 eV. In five defects' cells, a cutoff of 600 eV or four k-points moved r²SCAN's shifts by at most 0.01 eV, or 2% of their mean size. Between gases, such shifts were within about 5% of those of PySCF with all electrons, though each metal had only two or three gases. No larger cell was tried, and no second code has repeated a film. Against hydroxyls' measured O 1s shifts in eight crystalline hydroxides and oxyhydroxides, r²SCAN's were 14% (0.16 eV) off on average, mostly too small, which passes our bar of 25%. LAK's and HSE06's were 12% off. In amorphous InGaZnO₄, ZnGa₂O₄ and ZnAl₂O₄, seven separations of O 1s from a metal's line, less the same in that metal's own oxide, were 92% (0.23 eV) off in r²SCAN, which misses that bar, though the sources themselves scatter by 0.1 to 0.3 eV. The shifts of metal–metal bonds in GaSe and InSe had the right sign and were 33% too small, but are too few for a test. No shift at a vacancy or a hydride was checked."], "members": [{"member": "cell 1, site 74", "note": "Its form leaves a lasting rearrangement of the film. Its form is of a sort that in HSE06 is almost never as stable as charge +1, except in Ga-rich films with no In.", "r²SCAN": 0.07}, {"member": "cell 1, site 76", "note": "Its form is shallow in r²SCAN, and may ionise in a larger cell. Its form is of a sort that in HSE06 is almost never as stable as charge +1, except in Ga-rich films with no In.", "r²SCAN": 0.09}, {"member": "cell 1, site 87", "note": "Its form is shallow in r²SCAN, and may ionise in a larger cell. Its form leaves a lasting rearrangement of the film. Its form is of a sort that in HSE06 is almost never as stable as charge +1, except in Ga-rich films with no In.", "r²SCAN": 0.0}, {"member": "cell 1, site 97", "note": "Its form is shallow in r²SCAN, and may ionise in a larger cell. Its form leaves a lasting rearrangement of the film. Its form is of a sort that in HSE06 is almost never as stable as charge +1, except in Ga-rich films with no In.", "r²SCAN": -0.2}, {"member": "cell 2, site 108", "note": "Its form is shallow in r²SCAN, and may ionise in a larger cell. Its form leaves a lasting rearrangement of the film. Its form is of a sort that in HSE06 is almost never as stable as charge +1, except in Ga-rich films with no In.", "r²SCAN": -0.15}, {"member": "cell 2, site 135", "note": "Its form is shallow in r²SCAN, and may ionise in a larger cell. Its form leaves a lasting rearrangement of the film. Its form is of a sort that in HSE06 is almost never as stable as charge +1, except in Ga-rich films with no In.", "r²SCAN": -0.16}, {"member": "cell 2, site 75", "note": "Its form is shallow in r²SCAN, and may ionise in a larger cell. Its form leaves a lasting rearrangement of the film. Its form is of a sort that in HSE06 is almost never as stable as charge +1, except in Ga-rich films with no In.", "r²SCAN": 0.01}, {"member": "cell 2, site 93", "note": "Its form is shallow in r²SCAN, and may ionise in a larger cell. Its form lies over another that a wider search found at its site. Its form is of a sort that in HSE06 is almost never as stable as charge +1, except in Ga-rich films with no In.", "r²SCAN": -0.12}, {"member": "cell 3, site 123", "note": "Its form is of a sort that in HSE06 is almost never as stable as charge +1, except in Ga-rich films with no In.", "r²SCAN": 0.0}, {"member": "cell 3, site 139", "note": "Its form is shallow in r²SCAN, and may ionise in a larger cell. Its form is of a sort that in HSE06 is almost never as stable as charge +1, except in Ga-rich films with no In.", "r²SCAN": -0.04}, {"member": "cell 3, site 153", "note": "Its form is shallow in r²SCAN, and may ionise in a larger cell. Its form leaves a lasting rearrangement of the film. Its form is of a sort that in HSE06 is almost never as stable as charge +1, except in Ga-rich films with no In. Its form relaxes to another structure in HSE06.", "r²SCAN": -0.24}, {"member": "cell 3, site 90", "note": "Its form leaves a lasting rearrangement of the film. Its form is of a sort that in HSE06 is almost never as stable as charge +1, except in Ga-rich films with no In."}, {"member": "cell 4, site 109", "note": "Its form is shallow in r²SCAN, and may ionise in a larger cell. Its form leaves a lasting rearrangement of the film. Its form is of a sort that in HSE06 is almost never as stable as charge +1, except in Ga-rich films with no In.", "r²SCAN": -0.12}, {"member": "cell 4, site 126", "note": "Its form is of a sort that in HSE06 is almost never as stable as charge +1, except in Ga-rich films with no In.", "r²SCAN": -0.07}, {"member": "cell 4, site 139", "note": "Its form leaves a lasting rearrangement of the film. Its form is of a sort that in HSE06 is almost never as stable as charge +1, except in Ga-rich films with no In.", "r²SCAN": -0.22}, {"member": "cell 4, site 161", "note": "Its form is shallow in r²SCAN, and may ionise in a larger cell. Its form leaves a lasting rearrangement of the film. Its form lies over another that a wider search found at its site. Its form is of a sort that in HSE06 is almost never as stable as charge +1, except in Ga-rich films with no In.", "r²SCAN": 0.12}, {"member": "cell 4, site 161, from a search of the whole cell", "note": "Its form leaves a lasting rearrangement of the film. Its form is of a sort that in HSE06 is almost never as stable as charge +1, except in Ga-rich films with no In.", "r²SCAN": 0.03}, {"member": "cell 5, site 105", "note": "Its form is shallow in r²SCAN, and may ionise in a larger cell. Its form is of a sort that in HSE06 is almost never as stable as charge +1, except in Ga-rich films with no In.", "r²SCAN": -0.03}, {"member": "cell 5, site 127", "note": "Its form is shallow in r²SCAN, and may ionise in a larger cell. Its form leaves a lasting rearrangement of the film. Its form is of a sort that in HSE06 is almost never as stable as charge +1, except in Ga-rich films with no In.", "r²SCAN": 0.24}, {"member": "cell 5, site 148", "note": "Its form is shallow in r²SCAN, and may ionise in a larger cell. Its form is of a sort that in HSE06 is almost never as stable as charge +1, except in Ga-rich films with no In."}, {"member": "cell 5, site 97", "note": "Its form is shallow in r²SCAN, and may ionise in a larger cell. Its form lies over another that a wider search found at its site. Its form is of a sort that in HSE06 is almost never as stable as charge +1, except in Ga-rich films with no In.", "r²SCAN": 0.03}, {"member": "cell 6, site 116", "note": "Its form is shallow in r²SCAN, and may ionise in a larger cell. Its form is of a sort that in HSE06 is almost never as stable as charge +1, except in Ga-rich films with no In.", "r²SCAN": -0.05}, {"member": "cell 6, site 132", "note": "Its form is shallow in r²SCAN, and may ionise in a larger cell. Its form is of a sort that in HSE06 is almost never as stable as charge +1, except in Ga-rich films with no In.", "r²SCAN": -0.05}, {"member": "cell 6, site 148", "note": "Its form is shallow in r²SCAN, and may ionise in a larger cell. Its form lies over another that a wider search found at its site. Its form is of a sort that in HSE06 is almost never as stable as charge +1, except in Ga-rich films with no In.", "r²SCAN": -0.1}, {"member": "cell 6, site 82", "note": "Its form is shallow in r²SCAN, and may ionise in a larger cell. Its form is of a sort that in HSE06 is almost never as stable as charge +1, except in Ga-rich films with no In."}, {"member": "cell 7, site 108", "note": "Its form is shallow in r²SCAN, and may ionise in a larger cell. Its form leaves a lasting rearrangement of the film. Its form is of a sort that in HSE06 is almost never as stable as charge +1, except in Ga-rich films with no In.", "r²SCAN": -0.05}, {"member": "cell 7, site 131", "note": "Its form is shallow in r²SCAN, and may ionise in a larger cell. Its form lies over another that a wider search found at its site. Its form is of a sort that in HSE06 is almost never as stable as charge +1, except in Ga-rich films with no In.", "r²SCAN": -0.08}, {"member": "cell 7, site 147", "note": "Its form is shallow in r²SCAN, and may ionise in a larger cell. Its form lies over another that a wider search found at its site. Its form is of a sort that in HSE06 is almost never as stable as charge +1, except in Ga-rich films with no In.", "r²SCAN": -0.06}, {"member": "cell 7, site 147, from a search of the whole cell", "note": "Its form is shallow in r²SCAN, and may ionise in a larger cell. Its form leaves a lasting rearrangement of the film. Its form is of a sort that in HSE06 is almost never as stable as charge +1, except in Ga-rich films with no In.", "r²SCAN": 0.0}, {"member": "cell 7, site 151", "note": "Its form is shallow in r²SCAN, and may ionise in a larger cell. Its form leaves a lasting rearrangement of the film. Its form is of a sort that in HSE06 is almost never as stable as charge +1, except in Ga-rich films with no In.", "r²SCAN": 0.04}]}, {"quantity": "the change from the perfect film in the number of the cell's O other than a hydroxyl's with an initial-state shift of over +0.8 eV at charge −1 (with two electrons trapped on metals)", "methods_and_checks": ["Plane-wave PAW DFT in VASP 6.6.1, with the potentials In_d, Ga_d_GW, Zn, O and H, at 450 eV, in a periodic amorphous cell of about 72 metal atoms, made self-consistent at the one k-point (¼, ¼, ¼). Each run begins with a rough one in PBEsol, which in a charged cell gives a BRMIX warning, as it starts from neutral atoms. Every run is a single point at a structure that r²SCAN relaxed in our DFT code, in a cell that a learned potential had quenched. A defect's structure is a minimum from a search about one site. It needn't be the lowest there, nor its charge the stable one. The cell has one defect for about 100 O, and a uniform background cancels any charge. Its O are matched to the perfect film's by the least movement, which also names any vacant site, and a distance from the defect is from the nearest of that site and its H. r²SCAN and LAK are meta-GGAs, and HSE06 is a screened hybrid. A shift is a core electron's binding energy, as XPS sees it, less its element's mean in the perfect cell. An initial-state shift has no hole, and is that of the depth of r²SCAN's 1s level, for the metals too. A shift with the hole comes from the cost in total energy of taking an electron from one atom's O 1s, In 3d, Ga 2p or Zn 2p shell and out of the cell, while the valence electrons relax, without spin, and the atoms and the other core electrons are held. That cost less the 1s level's depth is set against its mean over eight O, or two atoms of that metal, drawn at random from the perfect cell, and the difference is added to the initial-state shift. A defect's cell is aligned with the perfect one on the levels of the half of the atoms that lie furthest from the defect. The atoms described are any hydroxyl's O, the nearest metal to any H on metal and, where electrons are trapped, the nearby metal or pair of metals whose spheres gain most s electrons in r²SCAN. Beside an H, those must also match the metals that hold the electrons in our DFT code. If that leaves no O or no metal, the most changed one is added, which is that within 4 Å whose 1s level the defect moves most, up or down. In, Ga and Zn count as bonded to O within 2.65, 2.35 and 2.5 Å, and to H within 2.45, 2.2 and 2.25, and H to O within 1.3. An initial-state shift can have the wrong sign beside a defect: in our first 450 or so defects, r²SCAN's hole added 0.4 to 1.0 eV at a hydroxyl, and took 0.3 to 1.0 eV from a metal with trapped electrons, 0.2 ± 0.1 from a hydride's metal and 0.1 ± 0.2 from an O beside a vacancy. Beside a charged defect that was alone, with no free carriers, the shifts would be roughly 0.2 eV higher for each positive charge and lower for each negative one, which can be 100% of them, and that isn't added. The few drawn atoms leave the zero of the shifts with a hole unsure by about 0.04 eV, or 8% of a shift of 0.5 eV. In five defects' cells, a cutoff of 600 eV or four k-points moved r²SCAN's shifts by at most 0.01 eV, or 2% of their mean size. Between gases, such shifts were within about 5% of those of PySCF with all electrons, though each metal had only two or three gases. No larger cell was tried, and no second code has repeated a film. Against hydroxyls' measured O 1s shifts in eight crystalline hydroxides and oxyhydroxides, r²SCAN's were 14% (0.16 eV) off on average, mostly too small, which passes our bar of 25%. LAK's and HSE06's were 12% off. In amorphous InGaZnO₄, ZnGa₂O₄ and ZnAl₂O₄, seven separations of O 1s from a metal's line, less the same in that metal's own oxide, were 92% (0.23 eV) off in r²SCAN, which misses that bar, though the sources themselves scatter by 0.1 to 0.3 eV. The shifts of metal–metal bonds in GaSe and InSe had the right sign and were 33% too small, but are too few for a test. No shift at a vacancy or a hydride was checked."], "members": [{"member": "cell 1, site 74", "note": "Its form leaves a lasting rearrangement of the film. Its form is of a sort that in HSE06 is almost never as stable as charge +1, except in Ga-rich films with no In.", "r²SCAN": 0.0}, {"member": "cell 1, site 76", "note": "Its form is shallow in r²SCAN, and may ionise in a larger cell. Its form is of a sort that in HSE06 is almost never as stable as charge +1, except in Ga-rich films with no In.", "r²SCAN": 0.0}, {"member": "cell 1, site 87", "note": "Its form is shallow in r²SCAN, and may ionise in a larger cell. Its form leaves a lasting rearrangement of the film. Its form is of a sort that in HSE06 is almost never as stable as charge +1, except in Ga-rich films with no In.", "r²SCAN": 0.0}, {"member": "cell 1, site 97", "note": "Its form is shallow in r²SCAN, and may ionise in a larger cell. Its form leaves a lasting rearrangement of the film. Its form is of a sort that in HSE06 is almost never as stable as charge +1, except in Ga-rich films with no In.", "r²SCAN": 0.0}, {"member": "cell 2, site 108", "note": "Its form is shallow in r²SCAN, and may ionise in a larger cell. Its form leaves a lasting rearrangement of the film. Its form is of a sort that in HSE06 is almost never as stable as charge +1, except in Ga-rich films with no In.", "r²SCAN": 0.0}, {"member": "cell 2, site 135", "note": "Its form is shallow in r²SCAN, and may ionise in a larger cell. Its form leaves a lasting rearrangement of the film. Its form is of a sort that in HSE06 is almost never as stable as charge +1, except in Ga-rich films with no In.", "r²SCAN": 0.0}, {"member": "cell 2, site 75", "note": "Its form is shallow in r²SCAN, and may ionise in a larger cell. Its form leaves a lasting rearrangement of the film. Its form is of a sort that in HSE06 is almost never as stable as charge +1, except in Ga-rich films with no In.", "r²SCAN": 0.0}, {"member": "cell 2, site 93", "note": "Its form is shallow in r²SCAN, and may ionise in a larger cell. Its form lies over another that a wider search found at its site. Its form is of a sort that in HSE06 is almost never as stable as charge +1, except in Ga-rich films with no In.", "r²SCAN": 0.0}, {"member": "cell 3, site 123", "note": "Its form is of a sort that in HSE06 is almost never as stable as charge +1, except in Ga-rich films with no In.", "r²SCAN": 0.0}, {"member": "cell 3, site 139", "note": "Its form is shallow in r²SCAN, and may ionise in a larger cell. Its form is of a sort that in HSE06 is almost never as stable as charge +1, except in Ga-rich films with no In.", "r²SCAN": -1.0}, {"member": "cell 3, site 153", "note": "Its form is shallow in r²SCAN, and may ionise in a larger cell. Its form leaves a lasting rearrangement of the film. Its form is of a sort that in HSE06 is almost never as stable as charge +1, except in Ga-rich films with no In. Its form relaxes to another structure in HSE06.", "r²SCAN": -1.0}, {"member": "cell 3, site 90", "note": "Its form leaves a lasting rearrangement of the film. Its form is of a sort that in HSE06 is almost never as stable as charge +1, except in Ga-rich films with no In.", "r²SCAN": 0.0}, {"member": "cell 4, site 109", "note": "Its form is shallow in r²SCAN, and may ionise in a larger cell. Its form leaves a lasting rearrangement of the film. Its form is of a sort that in HSE06 is almost never as stable as charge +1, except in Ga-rich films with no In.", "r²SCAN": 0.0}, {"member": "cell 4, site 126", "note": "Its form is of a sort that in HSE06 is almost never as stable as charge +1, except in Ga-rich films with no In.", "r²SCAN": 1.0}, {"member": "cell 4, site 139", "note": "Its form leaves a lasting rearrangement of the film. Its form is of a sort that in HSE06 is almost never as stable as charge +1, except in Ga-rich films with no In.", "r²SCAN": 0.0}, {"member": "cell 4, site 161", "note": "Its form is shallow in r²SCAN, and may ionise in a larger cell. Its form leaves a lasting rearrangement of the film. Its form lies over another that a wider search found at its site. Its form is of a sort that in HSE06 is almost never as stable as charge +1, except in Ga-rich films with no In.", "r²SCAN": 0.0}, {"member": "cell 4, site 161, from a search of the whole cell", "note": "Its form leaves a lasting rearrangement of the film. Its form is of a sort that in HSE06 is almost never as stable as charge +1, except in Ga-rich films with no In.", "r²SCAN": 0.0}, {"member": "cell 5, site 105", "note": "Its form is shallow in r²SCAN, and may ionise in a larger cell. Its form is of a sort that in HSE06 is almost never as stable as charge +1, except in Ga-rich films with no In.", "r²SCAN": 0.0}, {"member": "cell 5, site 127", "note": "Its form is shallow in r²SCAN, and may ionise in a larger cell. Its form leaves a lasting rearrangement of the film. Its form is of a sort that in HSE06 is almost never as stable as charge +1, except in Ga-rich films with no In.", "r²SCAN": 0.0}, {"member": "cell 5, site 148", "note": "Its form is shallow in r²SCAN, and may ionise in a larger cell. Its form is of a sort that in HSE06 is almost never as stable as charge +1, except in Ga-rich films with no In.", "r²SCAN": 0.0}, {"member": "cell 5, site 97", "note": "Its form is shallow in r²SCAN, and may ionise in a larger cell. Its form lies over another that a wider search found at its site. Its form is of a sort that in HSE06 is almost never as stable as charge +1, except in Ga-rich films with no In.", "r²SCAN": 0.0}, {"member": "cell 6, site 116", "note": "Its form is shallow in r²SCAN, and may ionise in a larger cell. Its form is of a sort that in HSE06 is almost never as stable as charge +1, except in Ga-rich films with no In.", "r²SCAN": 0.0}, {"member": "cell 6, site 132", "note": "Its form is shallow in r²SCAN, and may ionise in a larger cell. Its form is of a sort that in HSE06 is almost never as stable as charge +1, except in Ga-rich films with no In.", "r²SCAN": 0.0}, {"member": "cell 6, site 148", "note": "Its form is shallow in r²SCAN, and may ionise in a larger cell. Its form lies over another that a wider search found at its site. Its form is of a sort that in HSE06 is almost never as stable as charge +1, except in Ga-rich films with no In.", "r²SCAN": 0.0}, {"member": "cell 6, site 82", "note": "Its form is shallow in r²SCAN, and may ionise in a larger cell. Its form is of a sort that in HSE06 is almost never as stable as charge +1, except in Ga-rich films with no In.", "r²SCAN": 0.0}, {"member": "cell 7, site 108", "note": "Its form is shallow in r²SCAN, and may ionise in a larger cell. Its form leaves a lasting rearrangement of the film. Its form is of a sort that in HSE06 is almost never as stable as charge +1, except in Ga-rich films with no In.", "r²SCAN": 0.0}, {"member": "cell 7, site 131", "note": "Its form is shallow in r²SCAN, and may ionise in a larger cell. Its form lies over another that a wider search found at its site. Its form is of a sort that in HSE06 is almost never as stable as charge +1, except in Ga-rich films with no In.", "r²SCAN": 0.0}, {"member": "cell 7, site 147", "note": "Its form is shallow in r²SCAN, and may ionise in a larger cell. Its form lies over another that a wider search found at its site. Its form is of a sort that in HSE06 is almost never as stable as charge +1, except in Ga-rich films with no In.", "r²SCAN": 0.0}, {"member": "cell 7, site 147, from a search of the whole cell", "note": "Its form is shallow in r²SCAN, and may ionise in a larger cell. Its form leaves a lasting rearrangement of the film. Its form is of a sort that in HSE06 is almost never as stable as charge +1, except in Ga-rich films with no In.", "r²SCAN": 0.0}, {"member": "cell 7, site 151", "note": "Its form is shallow in r²SCAN, and may ionise in a larger cell. Its form leaves a lasting rearrangement of the film. Its form is of a sort that in HSE06 is almost never as stable as charge +1, except in Ga-rich films with no In.", "r²SCAN": 1.0}]}, {"quantity": "the change from the perfect film in the mean initial-state shift of the O other than a hydroxyl's within 4 Å of the defect at charge +1, in eV", "methods_and_checks": ["Plane-wave PAW DFT in VASP 6.6.1, with the potentials In_d, Ga_d_GW, Zn, O and H, at 450 eV, in a periodic amorphous cell of about 72 metal atoms, made self-consistent at the one k-point (¼, ¼, ¼). Each run begins with a rough one in PBEsol, which in a charged cell gives a BRMIX warning, as it starts from neutral atoms. Every run is a single point at a structure that r²SCAN relaxed in our DFT code, in a cell that a learned potential had quenched. A defect's structure is a minimum from a search about one site. It needn't be the lowest there, nor its charge the stable one. The cell has one defect for about 100 O, and a uniform background cancels any charge. Its O are matched to the perfect film's by the least movement, which also names any vacant site, and a distance from the defect is from the nearest of that site and its H. r²SCAN and LAK are meta-GGAs, and HSE06 is a screened hybrid. A shift is a core electron's binding energy, as XPS sees it, less its element's mean in the perfect cell. An initial-state shift has no hole, and is that of the depth of r²SCAN's 1s level, for the metals too. A shift with the hole comes from the cost in total energy of taking an electron from one atom's O 1s, In 3d, Ga 2p or Zn 2p shell and out of the cell, while the valence electrons relax, without spin, and the atoms and the other core electrons are held. That cost less the 1s level's depth is set against its mean over eight O, or two atoms of that metal, drawn at random from the perfect cell, and the difference is added to the initial-state shift. A defect's cell is aligned with the perfect one on the levels of the half of the atoms that lie furthest from the defect. The atoms described are any hydroxyl's O, the nearest metal to any H on metal and, where electrons are trapped, the nearby metal or pair of metals whose spheres gain most s electrons in r²SCAN. Beside an H, those must also match the metals that hold the electrons in our DFT code. If that leaves no O or no metal, the most changed one is added, which is that within 4 Å whose 1s level the defect moves most, up or down. In, Ga and Zn count as bonded to O within 2.65, 2.35 and 2.5 Å, and to H within 2.45, 2.2 and 2.25, and H to O within 1.3. An initial-state shift can have the wrong sign beside a defect: in our first 450 or so defects, r²SCAN's hole added 0.4 to 1.0 eV at a hydroxyl, and took 0.3 to 1.0 eV from a metal with trapped electrons, 0.2 ± 0.1 from a hydride's metal and 0.1 ± 0.2 from an O beside a vacancy. Beside a charged defect that was alone, with no free carriers, the shifts would be roughly 0.2 eV higher for each positive charge and lower for each negative one, which can be 100% of them, and that isn't added. The few drawn atoms leave the zero of the shifts with a hole unsure by about 0.04 eV, or 8% of a shift of 0.5 eV. In five defects' cells, a cutoff of 600 eV or four k-points moved r²SCAN's shifts by at most 0.01 eV, or 2% of their mean size. Between gases, such shifts were within about 5% of those of PySCF with all electrons, though each metal had only two or three gases. No larger cell was tried, and no second code has repeated a film. Against hydroxyls' measured O 1s shifts in eight crystalline hydroxides and oxyhydroxides, r²SCAN's were 14% (0.16 eV) off on average, mostly too small, which passes our bar of 25%. LAK's and HSE06's were 12% off. In amorphous InGaZnO₄, ZnGa₂O₄ and ZnAl₂O₄, seven separations of O 1s from a metal's line, less the same in that metal's own oxide, were 92% (0.23 eV) off in r²SCAN, which misses that bar, though the sources themselves scatter by 0.1 to 0.3 eV. The shifts of metal–metal bonds in GaSe and InSe had the right sign and were 33% too small, but are too few for a test. No shift at a vacancy or a hydride was checked."], "members": [{"member": "cell 1, site 74", "note": "Its form leaves a lasting rearrangement of the film.", "r²SCAN": 0.07}, {"member": "cell 1, site 76", "note": "Its form leaves a lasting rearrangement of the film.", "r²SCAN": -0.01}, {"member": "cell 1, site 87", "note": "Its form leaves a lasting rearrangement of the film. Its form relaxes to another structure in HSE06.", "r²SCAN": 0.05}, {"member": "cell 1, site 97", "note": "Its form leaves a lasting rearrangement of the film.", "r²SCAN": -0.03}, {"member": "cell 2, site 108", "note": "Its form leaves a lasting rearrangement of the film.", "r²SCAN": -0.03}, {"member": "cell 2, site 135", "r²SCAN": 0.08}, {"member": "cell 2, site 75", "r²SCAN": 0.09}, {"member": "cell 2, site 93", "r²SCAN": 0.1}, {"member": "cell 3, site 123"}, {"member": "cell 3, site 139", "note": "Its form leaves a lasting rearrangement of the film.", "r²SCAN": 0.04}, {"member": "cell 3, site 153", "note": "Its form leaves a lasting rearrangement of the film.", "r²SCAN": -0.03}, {"member": "cell 3, site 90", "r²SCAN": 0.02}, {"member": "cell 4, site 109", "note": "Its form leaves a lasting rearrangement of the film.", "r²SCAN": 0.09}, {"member": "cell 4, site 139", "r²SCAN": 0.15}, {"member": "cell 4, site 161", "note": "Its form leaves a lasting rearrangement of the film.", "r²SCAN": 0.07}, {"member": "cell 5, site 105", "r²SCAN": 0.13}, {"member": "cell 5, site 127", "r²SCAN": 0.04}, {"member": "cell 5, site 148", "r²SCAN": 0.08}, {"member": "cell 5, site 97", "r²SCAN": 0.02}, {"member": "cell 6, site 116", "r²SCAN": 0.04}, {"member": "cell 6, site 132", "note": "Its form leaves a lasting rearrangement of the film."}, {"member": "cell 6, site 148", "r²SCAN": 0.12}, {"member": "cell 6, site 82", "note": "Its form lies over another that a wider search found at its site.", "r²SCAN": 0.07}, {"member": "cell 6, site 82, from a later search", "note": "Its form leaves a lasting rearrangement of the film.", "r²SCAN": 0.08}, {"member": "cell 7, site 108", "r²SCAN": 0.06}, {"member": "cell 7, site 131", "r²SCAN": 0.1}, {"member": "cell 7, site 147", "r²SCAN": 0.07}, {"member": "cell 7, site 151", "r²SCAN": 0.12}]}, {"quantity": "the change from the perfect film in the number of the cell's O other than a hydroxyl's with an initial-state shift of over +0.8 eV at charge +1", "methods_and_checks": ["Plane-wave PAW DFT in VASP 6.6.1, with the potentials In_d, Ga_d_GW, Zn, O and H, at 450 eV, in a periodic amorphous cell of about 72 metal atoms, made self-consistent at the one k-point (¼, ¼, ¼). Each run begins with a rough one in PBEsol, which in a charged cell gives a BRMIX warning, as it starts from neutral atoms. Every run is a single point at a structure that r²SCAN relaxed in our DFT code, in a cell that a learned potential had quenched. A defect's structure is a minimum from a search about one site. It needn't be the lowest there, nor its charge the stable one. The cell has one defect for about 100 O, and a uniform background cancels any charge. Its O are matched to the perfect film's by the least movement, which also names any vacant site, and a distance from the defect is from the nearest of that site and its H. r²SCAN and LAK are meta-GGAs, and HSE06 is a screened hybrid. A shift is a core electron's binding energy, as XPS sees it, less its element's mean in the perfect cell. An initial-state shift has no hole, and is that of the depth of r²SCAN's 1s level, for the metals too. A shift with the hole comes from the cost in total energy of taking an electron from one atom's O 1s, In 3d, Ga 2p or Zn 2p shell and out of the cell, while the valence electrons relax, without spin, and the atoms and the other core electrons are held. That cost less the 1s level's depth is set against its mean over eight O, or two atoms of that metal, drawn at random from the perfect cell, and the difference is added to the initial-state shift. A defect's cell is aligned with the perfect one on the levels of the half of the atoms that lie furthest from the defect. The atoms described are any hydroxyl's O, the nearest metal to any H on metal and, where electrons are trapped, the nearby metal or pair of metals whose spheres gain most s electrons in r²SCAN. Beside an H, those must also match the metals that hold the electrons in our DFT code. If that leaves no O or no metal, the most changed one is added, which is that within 4 Å whose 1s level the defect moves most, up or down. In, Ga and Zn count as bonded to O within 2.65, 2.35 and 2.5 Å, and to H within 2.45, 2.2 and 2.25, and H to O within 1.3. An initial-state shift can have the wrong sign beside a defect: in our first 450 or so defects, r²SCAN's hole added 0.4 to 1.0 eV at a hydroxyl, and took 0.3 to 1.0 eV from a metal with trapped electrons, 0.2 ± 0.1 from a hydride's metal and 0.1 ± 0.2 from an O beside a vacancy. Beside a charged defect that was alone, with no free carriers, the shifts would be roughly 0.2 eV higher for each positive charge and lower for each negative one, which can be 100% of them, and that isn't added. The few drawn atoms leave the zero of the shifts with a hole unsure by about 0.04 eV, or 8% of a shift of 0.5 eV. In five defects' cells, a cutoff of 600 eV or four k-points moved r²SCAN's shifts by at most 0.01 eV, or 2% of their mean size. Between gases, such shifts were within about 5% of those of PySCF with all electrons, though each metal had only two or three gases. No larger cell was tried, and no second code has repeated a film. Against hydroxyls' measured O 1s shifts in eight crystalline hydroxides and oxyhydroxides, r²SCAN's were 14% (0.16 eV) off on average, mostly too small, which passes our bar of 25%. LAK's and HSE06's were 12% off. In amorphous InGaZnO₄, ZnGa₂O₄ and ZnAl₂O₄, seven separations of O 1s from a metal's line, less the same in that metal's own oxide, were 92% (0.23 eV) off in r²SCAN, which misses that bar, though the sources themselves scatter by 0.1 to 0.3 eV. The shifts of metal–metal bonds in GaSe and InSe had the right sign and were 33% too small, but are too few for a test. No shift at a vacancy or a hydride was checked."], "members": [{"member": "cell 1, site 74", "note": "Its form leaves a lasting rearrangement of the film.", "r²SCAN": 0.0}, {"member": "cell 1, site 76", "note": "Its form leaves a lasting rearrangement of the film.", "r²SCAN": 0.0}, {"member": "cell 1, site 87", "note": "Its form leaves a lasting rearrangement of the film. Its form relaxes to another structure in HSE06.", "r²SCAN": 0.0}, {"member": "cell 1, site 97", "note": "Its form leaves a lasting rearrangement of the film.", "r²SCAN": 0.0}, {"member": "cell 2, site 108", "note": "Its form leaves a lasting rearrangement of the film.", "r²SCAN": 0.0}, {"member": "cell 2, site 135", "r²SCAN": 0.0}, {"member": "cell 2, site 75", "r²SCAN": 0.0}, {"member": "cell 2, site 93", "r²SCAN": 1.0}, {"member": "cell 3, site 123", "r²SCAN": 0.0}, {"member": "cell 3, site 139", "note": "Its form leaves a lasting rearrangement of the film.", "r²SCAN": -1.0}, {"member": "cell 3, site 153", "note": "Its form leaves a lasting rearrangement of the film.", "r²SCAN": -1.0}, {"member": "cell 3, site 90", "r²SCAN": 0.0}, {"member": "cell 4, site 109", "note": "Its form leaves a lasting rearrangement of the film.", "r²SCAN": 0.0}, {"member": "cell 4, site 139", "r²SCAN": 0.0}, {"member": "cell 4, site 161", "note": "Its form leaves a lasting rearrangement of the film.", "r²SCAN": 1.0}, {"member": "cell 5, site 105", "r²SCAN": 0.0}, {"member": "cell 5, site 127", "r²SCAN": 0.0}, {"member": "cell 5, site 148", "r²SCAN": 0.0}, {"member": "cell 5, site 97", "r²SCAN": 0.0}, {"member": "cell 6, site 116", "r²SCAN": 0.0}, {"member": "cell 6, site 132", "note": "Its form leaves a lasting rearrangement of the film.", "r²SCAN": 0.0}, {"member": "cell 6, site 148", "r²SCAN": 0.0}, {"member": "cell 6, site 82", "note": "Its form lies over another that a wider search found at its site.", "r²SCAN": 0.0}, {"member": "cell 6, site 82, from a later search", "note": "Its form leaves a lasting rearrangement of the film.", "r²SCAN": 0.0}, {"member": "cell 7, site 108", "r²SCAN": 0.0}, {"member": "cell 7, site 131", "r²SCAN": 1.0}, {"member": "cell 7, site 147", "r²SCAN": 0.0}, {"member": "cell 7, site 151", "r²SCAN": 0.0}]}, {"quantity": "the In 3d shift of the most changed metal within 4 Å at charge +1, with the hole, in eV", "methods_and_checks": ["Plane-wave PAW DFT in VASP 6.6.1, with the potentials In_d, Ga_d_GW, Zn, O and H, at 450 eV, in a periodic amorphous cell of about 72 metal atoms, made self-consistent at the one k-point (¼, ¼, ¼). Each run begins with a rough one in PBEsol, which in a charged cell gives a BRMIX warning, as it starts from neutral atoms. Every run is a single point at a structure that r²SCAN relaxed in our DFT code, in a cell that a learned potential had quenched. A defect's structure is a minimum from a search about one site. It needn't be the lowest there, nor its charge the stable one. The cell has one defect for about 100 O, and a uniform background cancels any charge. Its O are matched to the perfect film's by the least movement, which also names any vacant site, and a distance from the defect is from the nearest of that site and its H. r²SCAN and LAK are meta-GGAs, and HSE06 is a screened hybrid. A shift is a core electron's binding energy, as XPS sees it, less its element's mean in the perfect cell. An initial-state shift has no hole, and is that of the depth of r²SCAN's 1s level, for the metals too. A shift with the hole comes from the cost in total energy of taking an electron from one atom's O 1s, In 3d, Ga 2p or Zn 2p shell and out of the cell, while the valence electrons relax, without spin, and the atoms and the other core electrons are held. That cost less the 1s level's depth is set against its mean over eight O, or two atoms of that metal, drawn at random from the perfect cell, and the difference is added to the initial-state shift. A defect's cell is aligned with the perfect one on the levels of the half of the atoms that lie furthest from the defect. The atoms described are any hydroxyl's O, the nearest metal to any H on metal and, where electrons are trapped, the nearby metal or pair of metals whose spheres gain most s electrons in r²SCAN. Beside an H, those must also match the metals that hold the electrons in our DFT code. If that leaves no O or no metal, the most changed one is added, which is that within 4 Å whose 1s level the defect moves most, up or down. In, Ga and Zn count as bonded to O within 2.65, 2.35 and 2.5 Å, and to H within 2.45, 2.2 and 2.25, and H to O within 1.3. An initial-state shift can have the wrong sign beside a defect: in our first 450 or so defects, r²SCAN's hole added 0.4 to 1.0 eV at a hydroxyl, and took 0.3 to 1.0 eV from a metal with trapped electrons, 0.2 ± 0.1 from a hydride's metal and 0.1 ± 0.2 from an O beside a vacancy. Beside a charged defect that was alone, with no free carriers, the shifts would be roughly 0.2 eV higher for each positive charge and lower for each negative one, which can be 100% of them, and that isn't added. The few drawn atoms leave the zero of the shifts with a hole unsure by about 0.04 eV, or 8% of a shift of 0.5 eV. In five defects' cells, a cutoff of 600 eV or four k-points moved r²SCAN's shifts by at most 0.01 eV, or 2% of their mean size. Between gases, such shifts were within about 5% of those of PySCF with all electrons, though each metal had only two or three gases. No larger cell was tried, and no second code has repeated a film. Against hydroxyls' measured O 1s shifts in eight crystalline hydroxides and oxyhydroxides, r²SCAN's were 14% (0.16 eV) off on average, mostly too small, which passes our bar of 25%. LAK's and HSE06's were 12% off. In amorphous InGaZnO₄, ZnGa₂O₄ and ZnAl₂O₄, seven separations of O 1s from a metal's line, less the same in that metal's own oxide, were 92% (0.23 eV) off in r²SCAN, which misses that bar, though the sources themselves scatter by 0.1 to 0.3 eV. The shifts of metal–metal bonds in GaSe and InSe had the right sign and were 33% too small, but are too few for a test. No shift at a vacancy or a hydride was checked."], "members": [{"member": "cell 1, site 74, In 18 (6 O)", "note": "Its form leaves a lasting rearrangement of the film.", "r²SCAN": 0.01, "LAK": 0.0, "HSE06": -0.01}, {"member": "cell 1, site 76, In 1 (6 O)", "note": "Its form leaves a lasting rearrangement of the film.", "r²SCAN": 0.4, "HSE06": 0.4}, {"member": "cell 1, site 97, In 31 (6 O)", "note": "Its form leaves a lasting rearrangement of the film.", "r²SCAN": 0.15, "LAK": 0.16, "HSE06": 0.15}, {"member": "cell 2, site 93, In 10 (6 O)", "r²SCAN": 0.05, "LAK": 0.07, "HSE06": 0.05}, {"member": "cell 3, site 123, In 6 (5 O)", "r²SCAN": 0.07, "LAK": 0.03, "HSE06": 0.05}, {"member": "cell 3, site 139, In 31 (5 O)", "note": "Its form leaves a lasting rearrangement of the film.", "r²SCAN": 0.2, "LAK": 0.16}, {"member": "cell 3, site 153, In 8 (5 O)", "note": "Its form leaves a lasting rearrangement of the film.", "r²SCAN": 0.27, "LAK": 0.25, "HSE06": 0.26}, {"member": "cell 4, site 109, In 10 (5 O)", "note": "Its form leaves a lasting rearrangement of the film.", "r²SCAN": 0.13, "LAK": 0.14, "HSE06": 0.11}, {"r²SCAN": 0.49, "LAK": 0.47, "HSE06": 0.5}, {"r²SCAN": 0.14, "LAK": 0.16, "HSE06": 0.16}, {"member": "cell 6, site 82, In 6 (6 O)", "note": "Its form lies over another that a wider search found at its site.", "r²SCAN": 0.18, "HSE06": 0.2}, {"member": "cell 6, site 82, from a later search, In 6 (6 O)", "note": "Its form leaves a lasting rearrangement of the film.", "r²SCAN": 0.28, "LAK": 0.32}, {"member": "cell 7, site 131, In 10 (6 O)", "r²SCAN": 0.45, "LAK": 0.49, "HSE06": 0.5}, {"r²SCAN": 0.28, "LAK": 0.3, "HSE06": 0.33}]}, {"quantity": "the In 3d shift of the nearest metal to an H on metal at charge −1, with the hole, in eV", "methods_and_checks": ["Plane-wave PAW DFT in VASP 6.6.1, with the potentials In_d, Ga_d_GW, Zn, O and H, at 450 eV, in a periodic amorphous cell of about 72 metal atoms, made self-consistent at the one k-point (¼, ¼, ¼). Each run begins with a rough one in PBEsol, which in a charged cell gives a BRMIX warning, as it starts from neutral atoms. Every run is a single point at a structure that r²SCAN relaxed in our DFT code, in a cell that a learned potential had quenched. A defect's structure is a minimum from a search about one site. It needn't be the lowest there, nor its charge the stable one. The cell has one defect for about 100 O, and a uniform background cancels any charge. Its O are matched to the perfect film's by the least movement, which also names any vacant site, and a distance from the defect is from the nearest of that site and its H. r²SCAN and LAK are meta-GGAs, and HSE06 is a screened hybrid. A shift is a core electron's binding energy, as XPS sees it, less its element's mean in the perfect cell. An initial-state shift has no hole, and is that of the depth of r²SCAN's 1s level, for the metals too. A shift with the hole comes from the cost in total energy of taking an electron from one atom's O 1s, In 3d, Ga 2p or Zn 2p shell and out of the cell, while the valence electrons relax, without spin, and the atoms and the other core electrons are held. That cost less the 1s level's depth is set against its mean over eight O, or two atoms of that metal, drawn at random from the perfect cell, and the difference is added to the initial-state shift. A defect's cell is aligned with the perfect one on the levels of the half of the atoms that lie furthest from the defect. The atoms described are any hydroxyl's O, the nearest metal to any H on metal and, where electrons are trapped, the nearby metal or pair of metals whose spheres gain most s electrons in r²SCAN. Beside an H, those must also match the metals that hold the electrons in our DFT code. If that leaves no O or no metal, the most changed one is added, which is that within 4 Å whose 1s level the defect moves most, up or down. In, Ga and Zn count as bonded to O within 2.65, 2.35 and 2.5 Å, and to H within 2.45, 2.2 and 2.25, and H to O within 1.3. An initial-state shift can have the wrong sign beside a defect: in our first 450 or so defects, r²SCAN's hole added 0.4 to 1.0 eV at a hydroxyl, and took 0.3 to 1.0 eV from a metal with trapped electrons, 0.2 ± 0.1 from a hydride's metal and 0.1 ± 0.2 from an O beside a vacancy. Beside a charged defect that was alone, with no free carriers, the shifts would be roughly 0.2 eV higher for each positive charge and lower for each negative one, which can be 100% of them, and that isn't added. The few drawn atoms leave the zero of the shifts with a hole unsure by about 0.04 eV, or 8% of a shift of 0.5 eV. In five defects' cells, a cutoff of 600 eV or four k-points moved r²SCAN's shifts by at most 0.01 eV, or 2% of their mean size. Between gases, such shifts were within about 5% of those of PySCF with all electrons, though each metal had only two or three gases. No larger cell was tried, and no second code has repeated a film. Against hydroxyls' measured O 1s shifts in eight crystalline hydroxides and oxyhydroxides, r²SCAN's were 14% (0.16 eV) off on average, mostly too small, which passes our bar of 25%. LAK's and HSE06's were 12% off. In amorphous InGaZnO₄, ZnGa₂O₄ and ZnAl₂O₄, seven separations of O 1s from a metal's line, less the same in that metal's own oxide, were 92% (0.23 eV) off in r²SCAN, which misses that bar, though the sources themselves scatter by 0.1 to 0.3 eV. The shifts of metal–metal bonds in GaSe and InSe had the right sign and were 33% too small, but are too few for a test. No shift at a vacancy or a hydride was checked."], "members": [{"member": "cell 1, site 74, In 23 (4 O and 1 H)", "note": "Its form is of a sort that usually isn't the lowest at this charge.", "LAK": -0.47, "HSE06": -0.49}, {"member": "cell 2, site 108, In 29 (4 O and 1 H)", "note": "Its form is of a sort that usually isn't the lowest at this charge.", "r²SCAN": -0.06, "LAK": -0.08, "HSE06": -0.07}, {"member": "cell 2, site 75, In 17 (3 O and 1 H)", "note": "Its form is of a sort that usually isn't the lowest at this charge.", "HSE06": 0.44}, {"member": "cell 3, site 139, In 0 (5 O and 1 H)", "note": "Its form is of a sort that usually isn't the lowest at this charge.", "HSE06": 0.18}, {"member": "cell 4, site 126, In 14 (5 O and 1 H)", "note": "Its form is of a sort that usually isn't the lowest at this charge.", "r²SCAN": -0.4, "HSE06": -0.46}, {"member": "cell 4, site 161, In 10 (4 O and 1 H)", "note": "Its form leaves a lasting rearrangement of the film. Its form is of a sort that usually isn't the lowest at this charge.", "r²SCAN": -0.29, "LAK": -0.3}, {"member": "cell 5, site 127, In 2 (5 O and 1 H)", "note": "Its form lies over another that a wider search found at its site. Its form is of a sort that usually isn't the lowest at this charge.", "HSE06": -0.4}, {"note": "Its form leaves a lasting rearrangement of the film. Its form is of a sort that usually isn't the lowest at this charge.", "r²SCAN": 0.02, "LAK": -0.01, "HSE06": 0.0}, {"member": "cell 5, site 97, In 18 (4 O and 1 H)", "note": "Its form is of a sort that usually isn't the lowest at this charge.", "r²SCAN": -0.03, "LAK": -0.1, "HSE06": -0.04}, {"member": "cell 6, site 116, In 10 (5 O and 1 H)", "note": "Its form is of a sort that usually isn't the lowest at this charge.", "r²SCAN": -0.22, "LAK": -0.24}, {"member": "cell 7, site 108, In 9 (5 O and 1 H)", "note": "Its form is of a sort that usually isn't the lowest at this charge. Its form relaxes to another structure in HSE06."}]}, {"quantity": "the In 3d shift of a metal with a share of the trapped electrons at charge −1 (with two electrons trapped on metals), with the hole, in eV", "methods_and_checks": ["Plane-wave PAW DFT in VASP 6.6.1, with the potentials In_d, Ga_d_GW, Zn, O and H, at 450 eV, in a periodic amorphous cell of about 72 metal atoms, made self-consistent at the one k-point (¼, ¼, ¼). Each run begins with a rough one in PBEsol, which in a charged cell gives a BRMIX warning, as it starts from neutral atoms. Every run is a single point at a structure that r²SCAN relaxed in our DFT code, in a cell that a learned potential had quenched. A defect's structure is a minimum from a search about one site. It needn't be the lowest there, nor its charge the stable one. The cell has one defect for about 100 O, and a uniform background cancels any charge. Its O are matched to the perfect film's by the least movement, which also names any vacant site, and a distance from the defect is from the nearest of that site and its H. r²SCAN and LAK are meta-GGAs, and HSE06 is a screened hybrid. A shift is a core electron's binding energy, as XPS sees it, less its element's mean in the perfect cell. An initial-state shift has no hole, and is that of the depth of r²SCAN's 1s level, for the metals too. A shift with the hole comes from the cost in total energy of taking an electron from one atom's O 1s, In 3d, Ga 2p or Zn 2p shell and out of the cell, while the valence electrons relax, without spin, and the atoms and the other core electrons are held. That cost less the 1s level's depth is set against its mean over eight O, or two atoms of that metal, drawn at random from the perfect cell, and the difference is added to the initial-state shift. A defect's cell is aligned with the perfect one on the levels of the half of the atoms that lie furthest from the defect. The atoms described are any hydroxyl's O, the nearest metal to any H on metal and, where electrons are trapped, the nearby metal or pair of metals whose spheres gain most s electrons in r²SCAN. Beside an H, those must also match the metals that hold the electrons in our DFT code. If that leaves no O or no metal, the most changed one is added, which is that within 4 Å whose 1s level the defect moves most, up or down. In, Ga and Zn count as bonded to O within 2.65, 2.35 and 2.5 Å, and to H within 2.45, 2.2 and 2.25, and H to O within 1.3. An initial-state shift can have the wrong sign beside a defect: in our first 450 or so defects, r²SCAN's hole added 0.4 to 1.0 eV at a hydroxyl, and took 0.3 to 1.0 eV from a metal with trapped electrons, 0.2 ± 0.1 from a hydride's metal and 0.1 ± 0.2 from an O beside a vacancy. Beside a charged defect that was alone, with no free carriers, the shifts would be roughly 0.2 eV higher for each positive charge and lower for each negative one, which can be 100% of them, and that isn't added. The few drawn atoms leave the zero of the shifts with a hole unsure by about 0.04 eV, or 8% of a shift of 0.5 eV. In five defects' cells, a cutoff of 600 eV or four k-points moved r²SCAN's shifts by at most 0.01 eV, or 2% of their mean size. Between gases, such shifts were within about 5% of those of PySCF with all electrons, though each metal had only two or three gases. No larger cell was tried, and no second code has repeated a film. Against hydroxyls' measured O 1s shifts in eight crystalline hydroxides and oxyhydroxides, r²SCAN's were 14% (0.16 eV) off on average, mostly too small, which passes our bar of 25%. LAK's and HSE06's were 12% off. In amorphous InGaZnO₄, ZnGa₂O₄ and ZnAl₂O₄, seven separations of O 1s from a metal's line, less the same in that metal's own oxide, were 92% (0.23 eV) off in r²SCAN, which misses that bar, though the sources themselves scatter by 0.1 to 0.3 eV. The shifts of metal–metal bonds in GaSe and InSe had the right sign and were 33% too small, but are too few for a test. No shift at a vacancy or a hydride was checked."], "members": [{"member": "cell 1, site 74, In 4 (4 O)", "note": "Its form leaves a lasting rearrangement of the film. Its form is of a sort that in HSE06 is almost never as stable as charge +1, except in Ga-rich films with no In.", "r²SCAN": -0.07, "LAK": -0.11, "HSE06": -0.1}, {"member": "cell 1, site 76, In 12 (5 O)", "note": "Its form is shallow in r²SCAN, and may ionise in a larger cell. Its form is of a sort that in HSE06 is almost never as stable as charge +1, except in Ga-rich films with no In."}, {"member": "cell 1, site 76, In 17 (5 O)", "note": "Its form is shallow in r²SCAN, and may ionise in a larger cell. Its form is of a sort that in HSE06 is almost never as stable as charge +1, except in Ga-rich films with no In."}, {"member": "cell 1, site 87, In 4 (3 O)", "note": "Its form is shallow in r²SCAN, and may ionise in a larger cell. Its form leaves a lasting rearrangement of the film. Its form is of a sort that in HSE06 is almost never as stable as charge +1, except in Ga-rich films with no In.", "r²SCAN": -0.42, "LAK": -0.47, "HSE06": -0.49}, {"member": "cell 1, site 97, In 4 (4 O)", "note": "Its form is shallow in r²SCAN, and may ionise in a larger cell. Its form leaves a lasting rearrangement of the film. Its form is of a sort that in HSE06 is almost never as stable as charge +1, except in Ga-rich films with no In.", "r²SCAN": -0.49, "LAK": -0.55, "HSE06": -0.57}, {"member": "cell 2, site 108, In 31 (4 O)", "note": "Its form is shallow in r²SCAN, and may ionise in a larger cell. Its form leaves a lasting rearrangement of the film. Its form is of a sort that in HSE06 is almost never as stable as charge +1, except in Ga-rich films with no In.", "LAK": -0.4, "HSE06": -0.46}, {"note": "Its form is shallow in r²SCAN, and may ionise in a larger cell. Its form leaves a lasting rearrangement of the film. Its form is of a sort that in HSE06 is almost never as stable as charge +1, except in Ga-rich films with no In.", "r²SCAN": -0.82, "LAK": -0.9, "HSE06": -1.05}, {"note": "Its form is shallow in r²SCAN, and may ionise in a larger cell. Its form leaves a lasting rearrangement of the film. Its form is of a sort that in HSE06 is almost never as stable as charge +1, except in Ga-rich films with no In.", "r²SCAN": -0.71, "LAK": -0.77, "HSE06": -0.92}, {"member": "cell 2, site 75, In 17 (3 O)", "note": "Its form is shallow in r²SCAN, and may ionise in a larger cell. Its form leaves a lasting rearrangement of the film. Its form is of a sort that in HSE06 is almost never as stable as charge +1, except in Ga-rich films with no In.", "LAK": -0.2}, {"member": "cell 2, site 93, In 6 (4 O)", "note": "Its form is shallow in r²SCAN, and may ionise in a larger cell. Its form lies over another that a wider search found at its site. Its form is of a sort that in HSE06 is almost never as stable as charge +1, except in Ga-rich films with no In.", "r²SCAN": -0.58, "LAK": -0.58, "HSE06": -0.66}, {"member": "cell 3, site 123, In 10 (3 O)", "note": "Its form is of a sort that in HSE06 is almost never as stable as charge +1, except in Ga-rich films with no In.", "r²SCAN": -0.08, "LAK": -0.1, "HSE06": -0.13}, {"member": "cell 3, site 139, In 12 (4 O)", "note": "Its form is shallow in r²SCAN, and may ionise in a larger cell. Its form is of a sort that in HSE06 is almost never as stable as charge +1, except in Ga-rich films with no In.", "r²SCAN": -0.03, "LAK": -0.11, "HSE06": -0.1}, {"member": "cell 3, site 139, In 8 (3 O)", "note": "Its form is shallow in r²SCAN, and may ionise in a larger cell. Its form is of a sort that in HSE06 is almost never as stable as charge +1, except in Ga-rich films with no In.", "r²SCAN": -0.16, "HSE06": -0.24}, {"member": "cell 3, site 153, In 12 (5 O)", "note": "Its form is shallow in r²SCAN, and may ionise in a larger cell. Its form leaves a lasting rearrangement of the film. Its form is of a sort that in HSE06 is almost never as stable as charge +1, except in Ga-rich films with no In. Its form relaxes to another structure in HSE06.", "r²SCAN": 0.01, "LAK": -0.04, "HSE06": -0.08}, {"member": "cell 3, site 153, In 2 (4 O)", "note": "Its form is shallow in r²SCAN, and may ionise in a larger cell. Its form leaves a lasting rearrangement of the film. Its form is of a sort that in HSE06 is almost never as stable as charge +1, except in Ga-rich films with no In. Its form relaxes to another structure in HSE06.", "r²SCAN": -0.49, "LAK": -0.56, "HSE06": -0.6}, {"member": "cell 3, site 90, In 15 (4 O)", "note": "Its form leaves a lasting rearrangement of the film. Its form is of a sort that in HSE06 is almost never as stable as charge +1, except in Ga-rich films with no In.", "r²SCAN": -0.03, "LAK": -0.08, "HSE06": -0.06}, {"member": "cell 3, site 90, In 18 (4 O)", "note": "Its form leaves a lasting rearrangement of the film. Its form is of a sort that in HSE06 is almost never as stable as charge +1, except in Ga-rich films with no In.", "LAK": -0.3, "HSE06": -0.29}, {"member": "cell 4, site 109, In 1 (5 O)", "note": "Its form is shallow in r²SCAN, and may ionise in a larger cell. Its form leaves a lasting rearrangement of the film. Its form is of a sort that in HSE06 is almost never as stable as charge +1, except in Ga-rich films with no In."}, {"member": "cell 4, site 109, In 15 (3 O)", "note": "Its form is shallow in r²SCAN, and may ionise in a larger cell. Its form leaves a lasting rearrangement of the film. Its form is of a sort that in HSE06 is almost never as stable as charge +1, except in Ga-rich films with no In.", "r²SCAN": -0.46, "LAK": -0.47, "HSE06": -0.56}, {"member": "cell 4, site 139, In 2 (4 O)", "note": "Its form leaves a lasting rearrangement of the film. Its form is of a sort that in HSE06 is almost never as stable as charge +1, except in Ga-rich films with no In.", "r²SCAN": -0.26, "LAK": -0.25, "HSE06": -0.33}, {"member": "cell 4, site 161, In 21 (3 O)", "note": "Its form is shallow in r²SCAN, and may ionise in a larger cell. Its form leaves a lasting rearrangement of the film. Its form lies over another that a wider search found at its site. Its form is of a sort that in HSE06 is almost never as stable as charge +1, except in Ga-rich films with no In.", "r²SCAN": -0.09, "LAK": -0.09, "HSE06": -0.14}, {"member": "cell 4, site 161, from a search of the whole cell, In 16 (4 O)", "note": "Its form leaves a lasting rearrangement of the film. Its form is of a sort that in HSE06 is almost never as stable as charge +1, except in Ga-rich films with no In.", "r²SCAN": -0.03, "LAK": -0.03, "HSE06": -0.09}, {"member": "cell 4, site 161, from a search of the whole cell, In 22 (4 O)", "note": "Its form leaves a lasting rearrangement of the film. Its form is of a sort that in HSE06 is almost never as stable as charge +1, except in Ga-rich films with no In."}, {"member": "cell 5, site 105, In 20 (3 O)", "note": "Its form is shallow in r²SCAN, and may ionise in a larger cell. Its form is of a sort that in HSE06 is almost never as stable as charge +1, except in Ga-rich films with no In.", "r²SCAN": -0.96, "LAK": -1.06, "HSE06": -1.12}, {"member": "cell 5, site 127, In 32 (4 O)", "note": "Its form is shallow in r²SCAN, and may ionise in a larger cell. Its form leaves a lasting rearrangement of the film. Its form is of a sort that in HSE06 is almost never as stable as charge +1, except in Ga-rich films with no In.", "LAK": -0.48, "HSE06": -0.5}, {"note": "Its form is shallow in r²SCAN, and may ionise in a larger cell. Its form is of a sort that in HSE06 is almost never as stable as charge +1, except in Ga-rich films with no In."}, {"member": "cell 5, site 97, In 21 (4 O)", "note": "Its form is shallow in r²SCAN, and may ionise in a larger cell. Its form lies over another that a wider search found at its site. Its form is of a sort that in HSE06 is almost never as stable as charge +1, except in Ga-rich films with no In.", "LAK": -0.44, "HSE06": -0.45}, {"member": "cell 5, site 97, In 28 (5 O)", "note": "Its form is shallow in r²SCAN, and may ionise in a larger cell. Its form lies over another that a wider search found at its site. Its form is of a sort that in HSE06 is almost never as stable as charge +1, except in Ga-rich films with no In.", "r²SCAN": -0.3, "HSE06": -0.42}, {"member": "cell 6, site 116, In 10 (3 O)", "note": "Its form is shallow in r²SCAN, and may ionise in a larger cell. Its form is of a sort that in HSE06 is almost never as stable as charge +1, except in Ga-rich films with no In.", "r²SCAN": -0.61, "LAK": -0.66, "HSE06": -0.71}, {"member": "cell 6, site 132, In 33 (4 O)", "note": "Its form is shallow in r²SCAN, and may ionise in a larger cell. Its form is of a sort that in HSE06 is almost never as stable as charge +1, except in Ga-rich films with no In.", "r²SCAN": -0.51, "LAK": -0.53, "HSE06": -0.62}, {"note": "Its form is shallow in r²SCAN, and may ionise in a larger cell. Its form lies over another that a wider search found at its site. Its form is of a sort that in HSE06 is almost never as stable as charge +1, except in Ga-rich films with no In.", "r²SCAN": -0.12, "LAK": -0.12, "HSE06": -0.13}, {"member": "cell 6, site 82, In 24 (3 O)", "note": "Its form is shallow in r²SCAN, and may ionise in a larger cell. Its form is of a sort that in HSE06 is almost never as stable as charge +1, except in Ga-rich films with no In.", "r²SCAN": -0.98, "HSE06": -1.18}, {"member": "cell 7, site 108, In 19 (3 O)", "note": "Its form is shallow in r²SCAN, and may ionise in a larger cell. Its form leaves a lasting rearrangement of the film. Its form is of a sort that in HSE06 is almost never as stable as charge +1, except in Ga-rich films with no In.", "r²SCAN": -0.59, "LAK": -0.64, "HSE06": -0.64}, {"member": "cell 7, site 108, In 35 (4 O)", "note": "Its form is shallow in r²SCAN, and may ionise in a larger cell. Its form leaves a lasting rearrangement of the film. Its form is of a sort that in HSE06 is almost never as stable as charge +1, except in Ga-rich films with no In.", "r²SCAN": 0.06, "LAK": 0.04, "HSE06": 0.04}, {"member": "cell 7, site 131, In 6 (4 O)", "note": "Its form is shallow in r²SCAN, and may ionise in a larger cell. Its form lies over another that a wider search found at its site. Its form is of a sort that in HSE06 is almost never as stable as charge +1, except in Ga-rich films with no In.", "r²SCAN": -0.74, "LAK": -0.82, "HSE06": -0.9}, {"member": "cell 7, site 147, In 32 (5 O)", "note": "Its form is shallow in r²SCAN, and may ionise in a larger cell. Its form lies over another that a wider search found at its site. Its form is of a sort that in HSE06 is almost never as stable as charge +1, except in Ga-rich films with no In.", "r²SCAN": -0.54, "LAK": -0.56, "HSE06": -0.7}, {"member": "cell 7, site 147, from a search of the whole cell, In 25 (4 O)", "note": "Its form is shallow in r²SCAN, and may ionise in a larger cell. Its form leaves a lasting rearrangement of the film. Its form is of a sort that in HSE06 is almost never as stable as charge +1, except in Ga-rich films with no In.", "r²SCAN": -0.26, "LAK": -0.25, "HSE06": -0.3}, {"note": "Its form is shallow in r²SCAN, and may ionise in a larger cell. Its form leaves a lasting rearrangement of the film. Its form is of a sort that in HSE06 is almost never as stable as charge +1, except in Ga-rich films with no In.", "r²SCAN": -0.69, "LAK": -0.75, "HSE06": -0.84}]}, {"quantity": "the O 1s shift of the most changed O within 4 Å at charge −1, with the hole, in eV", "methods_and_checks": ["Plane-wave PAW DFT in VASP 6.6.1, with the potentials In_d, Ga_d_GW, Zn, O and H, at 450 eV, in a periodic amorphous cell of about 72 metal atoms, made self-consistent at the one k-point (¼, ¼, ¼). Each run begins with a rough one in PBEsol, which in a charged cell gives a BRMIX warning, as it starts from neutral atoms. Every run is a single point at a structure that r²SCAN relaxed in our DFT code, in a cell that a learned potential had quenched. A defect's structure is a minimum from a search about one site. It needn't be the lowest there, nor its charge the stable one. The cell has one defect for about 100 O, and a uniform background cancels any charge. Its O are matched to the perfect film's by the least movement, which also names any vacant site, and a distance from the defect is from the nearest of that site and its H. r²SCAN and LAK are meta-GGAs, and HSE06 is a screened hybrid. A shift is a core electron's binding energy, as XPS sees it, less its element's mean in the perfect cell. An initial-state shift has no hole, and is that of the depth of r²SCAN's 1s level, for the metals too. A shift with the hole comes from the cost in total energy of taking an electron from one atom's O 1s, In 3d, Ga 2p or Zn 2p shell and out of the cell, while the valence electrons relax, without spin, and the atoms and the other core electrons are held. That cost less the 1s level's depth is set against its mean over eight O, or two atoms of that metal, drawn at random from the perfect cell, and the difference is added to the initial-state shift. A defect's cell is aligned with the perfect one on the levels of the half of the atoms that lie furthest from the defect. The atoms described are any hydroxyl's O, the nearest metal to any H on metal and, where electrons are trapped, the nearby metal or pair of metals whose spheres gain most s electrons in r²SCAN. Beside an H, those must also match the metals that hold the electrons in our DFT code. If that leaves no O or no metal, the most changed one is added, which is that within 4 Å whose 1s level the defect moves most, up or down. In, Ga and Zn count as bonded to O within 2.65, 2.35 and 2.5 Å, and to H within 2.45, 2.2 and 2.25, and H to O within 1.3. An initial-state shift can have the wrong sign beside a defect: in our first 450 or so defects, r²SCAN's hole added 0.4 to 1.0 eV at a hydroxyl, and took 0.3 to 1.0 eV from a metal with trapped electrons, 0.2 ± 0.1 from a hydride's metal and 0.1 ± 0.2 from an O beside a vacancy. Beside a charged defect that was alone, with no free carriers, the shifts would be roughly 0.2 eV higher for each positive charge and lower for each negative one, which can be 100% of them, and that isn't added. The few drawn atoms leave the zero of the shifts with a hole unsure by about 0.04 eV, or 8% of a shift of 0.5 eV. In five defects' cells, a cutoff of 600 eV or four k-points moved r²SCAN's shifts by at most 0.01 eV, or 2% of their mean size. Between gases, such shifts were within about 5% of those of PySCF with all electrons, though each metal had only two or three gases. No larger cell was tried, and no second code has repeated a film. Against hydroxyls' measured O 1s shifts in eight crystalline hydroxides and oxyhydroxides, r²SCAN's were 14% (0.16 eV) off on average, mostly too small, which passes our bar of 25%. LAK's and HSE06's were 12% off. In amorphous InGaZnO₄, ZnGa₂O₄ and ZnAl₂O₄, seven separations of O 1s from a metal's line, less the same in that metal's own oxide, were 92% (0.23 eV) off in r²SCAN, which misses that bar, though the sources themselves scatter by 0.1 to 0.3 eV. The shifts of metal–metal bonds in GaSe and InSe had the right sign and were 33% too small, but are too few for a test. No shift at a vacancy or a hydride was checked."], "members": [{"member": "cell 1, site 74, O 101 (In2Zn2)", "note": "Its form is of a sort that usually isn't the lowest at this charge.", "r²SCAN": -0.38, "HSE06": -0.42}, {"member": "cell 1, site 76, O 150 (In3)", "note": "Its form is of a sort that usually isn't the lowest at this charge.", "r²SCAN": -0.8, "LAK": -0.78, "HSE06": -0.81}, {"member": "cell 1, site 87, O 150 (In3)", "note": "Its form leaves a lasting rearrangement of the film. Its form is of a sort that usually isn't the lowest at this charge.", "r²SCAN": -0.83, "LAK": -0.82, "HSE06": -0.83}, {"member": "cell 1, site 97, O 103 (In2Zn2)", "note": "Its form leaves a lasting rearrangement of the film. Its form is of a sort that usually isn't the lowest at this charge.", "r²SCAN": 0.16, "LAK": 0.16, "HSE06": 0.13}, {"member": "cell 2, site 108, O 108 (In3Zn)", "note": "Its form is of a sort that usually isn't the lowest at this charge.", "r²SCAN": -0.48, "LAK": -0.51, "HSE06": -0.5}, {"note": "Its form leaves a lasting rearrangement of the film. Its form is of a sort that usually isn't the lowest at this charge."}, {"member": "cell 2, site 75, O 115 (In4)", "note": "Its form is of a sort that usually isn't the lowest at this charge.", "LAK": -0.18, "HSE06": -0.18}, {"note": "Its form leaves a lasting rearrangement of the film. Its form is of a sort that usually isn't the lowest at this charge.", "r²SCAN": -0.53, "LAK": -0.55, "HSE06": -0.53}, {"member": "cell 3, site 123, O 142 (InZn3)", "note": "Its form is of a sort that usually isn't the lowest at this charge.", "r²SCAN": 0.0, "LAK": -0.03, "HSE06": -0.03}, {"member": "cell 3, site 139, O 129 (In2Zn2)", "note": "Its form is of a sort that usually isn't the lowest at this charge.", "r²SCAN": -1.09, "LAK": -1.13, "HSE06": -1.12}, {"member": "cell 3, site 153, O 153 (In2Zn)", "note": "Its form is of a sort that usually isn't the lowest at this charge.", "r²SCAN": -0.2, "LAK": -0.18, "HSE06": -0.18}, {"member": "cell 3, site 90, O 131 (Zn4)", "note": "Its form is shallow in r²SCAN, and may ionise in a larger cell. Its form is of a sort that usually isn't the lowest at this charge.", "r²SCAN": -0.26, "LAK": -0.32, "HSE06": -0.32}, {"member": "cell 4, site 109, O 157 (In2Zn2)", "note": "Its form is of a sort that usually isn't the lowest at this charge.", "r²SCAN": -0.13, "LAK": -0.14, "HSE06": -0.14}, {"member": "cell 4, site 126, O 84 (In2Zn)", "note": "Its form is of a sort that usually isn't the lowest at this charge.", "r²SCAN": -0.61, "LAK": -0.64, "HSE06": -0.64}, {"member": "cell 4, site 139, O 141 (InZn3)", "note": "Its form is of a sort that usually isn't the lowest at this charge.", "r²SCAN": -0.15, "HSE06": -0.18}, {"member": "cell 4, site 161, O 72 (In3Zn)", "note": "Its form leaves a lasting rearrangement of the film. Its form is of a sort that usually isn't the lowest at this charge.", "r²SCAN": -0.52, "LAK": -0.51, "HSE06": -0.54}, {"member": "cell 5, site 105, O 76 (InZn2)", "note": "Its form is of a sort that usually isn't the lowest at this charge.", "LAK": -0.29}, {"member": "cell 5, site 127, O 125 (In3)", "note": "Its form lies over another that a wider search found at its site. Its form is of a sort that usually isn't the lowest at this charge.", "r²SCAN": -0.61, "LAK": -0.59, "HSE06": -0.61}, {"member": "cell 5, site 127, from a later search, O 100 (InZn3)", "note": "Its form leaves a lasting rearrangement of the film. Its form is of a sort that usually isn't the lowest at this charge."}, {"note": "Its form leaves a lasting rearrangement of the film. Its form is of a sort that usually isn't the lowest at this charge.", "LAK": -0.32, "HSE06": -0.33}, {"member": "cell 5, site 97, O 161 (In3)", "note": "Its form is of a sort that usually isn't the lowest at this charge.", "r²SCAN": -0.42, "HSE06": -0.42}, {"member": "cell 6, site 116, O 147 (In2Zn2)", "note": "Its form is of a sort that usually isn't the lowest at this charge.", "r²SCAN": -0.07, "LAK": -0.06, "HSE06": -0.07}, {"member": "cell 6, site 132, O 112 (InZn3)", "note": "Its form is of a sort that usually isn't the lowest at this charge.", "r²SCAN": -0.59, "LAK": -0.6, "HSE06": -0.63}, {"note": "Its form leaves a lasting rearrangement of the film. Its form is of a sort that usually isn't the lowest at this charge.", "r²SCAN": -1.0, "LAK": -1.0}, {"member": "cell 6, site 82, O 82 (In3)", "note": "Its form is of a sort that usually isn't the lowest at this charge.", "r²SCAN": -0.4}, {"member": "cell 7, site 108, O 138 (InZn3)", "note": "Its form is of a sort that usually isn't the lowest at this charge. Its form relaxes to another structure in HSE06.", "r²SCAN": -0.06, "LAK": -0.09, "HSE06": -0.12}, {"member": "cell 7, site 131, O 154 (InZn3)", "note": "Its form leaves a lasting rearrangement of the film. Its form is of a sort that usually isn't the lowest at this charge.", "r²SCAN": -0.12, "LAK": -0.13, "HSE06": -0.16}, {"member": "cell 7, site 147, O 132 (InZn3)", "note": "Its form leaves a lasting rearrangement of the film. Its form is of a sort that usually isn't the lowest at this charge.", "r²SCAN": 0.17, "LAK": 0.17, "HSE06": 0.16}, {"note": "Its form leaves a lasting rearrangement of the film. Its form is of a sort that usually isn't the lowest at this charge.", "LAK": -0.42, "HSE06": -0.47}]}, {"quantity": "the O 1s shift of a hydroxyl's O at charge −1 (with two electrons trapped on metals), with the hole, in eV", "methods_and_checks": ["Plane-wave PAW DFT in VASP 6.6.1, with the potentials In_d, Ga_d_GW, Zn, O and H, at 450 eV, in a periodic amorphous cell of about 72 metal atoms, made self-consistent at the one k-point (¼, ¼, ¼). Each run begins with a rough one in PBEsol, which in a charged cell gives a BRMIX warning, as it starts from neutral atoms. Every run is a single point at a structure that r²SCAN relaxed in our DFT code, in a cell that a learned potential had quenched. A defect's structure is a minimum from a search about one site. It needn't be the lowest there, nor its charge the stable one. The cell has one defect for about 100 O, and a uniform background cancels any charge. Its O are matched to the perfect film's by the least movement, which also names any vacant site, and a distance from the defect is from the nearest of that site and its H. r²SCAN and LAK are meta-GGAs, and HSE06 is a screened hybrid. A shift is a core electron's binding energy, as XPS sees it, less its element's mean in the perfect cell. An initial-state shift has no hole, and is that of the depth of r²SCAN's 1s level, for the metals too. A shift with the hole comes from the cost in total energy of taking an electron from one atom's O 1s, In 3d, Ga 2p or Zn 2p shell and out of the cell, while the valence electrons relax, without spin, and the atoms and the other core electrons are held. That cost less the 1s level's depth is set against its mean over eight O, or two atoms of that metal, drawn at random from the perfect cell, and the difference is added to the initial-state shift. A defect's cell is aligned with the perfect one on the levels of the half of the atoms that lie furthest from the defect. The atoms described are any hydroxyl's O, the nearest metal to any H on metal and, where electrons are trapped, the nearby metal or pair of metals whose spheres gain most s electrons in r²SCAN. Beside an H, those must also match the metals that hold the electrons in our DFT code. If that leaves no O or no metal, the most changed one is added, which is that within 4 Å whose 1s level the defect moves most, up or down. In, Ga and Zn count as bonded to O within 2.65, 2.35 and 2.5 Å, and to H within 2.45, 2.2 and 2.25, and H to O within 1.3. An initial-state shift can have the wrong sign beside a defect: in our first 450 or so defects, r²SCAN's hole added 0.4 to 1.0 eV at a hydroxyl, and took 0.3 to 1.0 eV from a metal with trapped electrons, 0.2 ± 0.1 from a hydride's metal and 0.1 ± 0.2 from an O beside a vacancy. Beside a charged defect that was alone, with no free carriers, the shifts would be roughly 0.2 eV higher for each positive charge and lower for each negative one, which can be 100% of them, and that isn't added. The few drawn atoms leave the zero of the shifts with a hole unsure by about 0.04 eV, or 8% of a shift of 0.5 eV. In five defects' cells, a cutoff of 600 eV or four k-points moved r²SCAN's shifts by at most 0.01 eV, or 2% of their mean size. Between gases, such shifts were within about 5% of those of PySCF with all electrons, though each metal had only two or three gases. No larger cell was tried, and no second code has repeated a film. Against hydroxyls' measured O 1s shifts in eight crystalline hydroxides and oxyhydroxides, r²SCAN's were 14% (0.16 eV) off on average, mostly too small, which passes our bar of 25%. LAK's and HSE06's were 12% off. In amorphous InGaZnO₄, ZnGa₂O₄ and ZnAl₂O₄, seven separations of O 1s from a metal's line, less the same in that metal's own oxide, were 92% (0.23 eV) off in r²SCAN, which misses that bar, though the sources themselves scatter by 0.1 to 0.3 eV. The shifts of metal–metal bonds in GaSe and InSe had the right sign and were 33% too small, but are too few for a test. No shift at a vacancy or a hydride was checked."], "members": [{"member": "cell 1, site 74, O 73 (In3)", "note": "Its form leaves a lasting rearrangement of the film. Its form is of a sort that in HSE06 is almost never as stable as charge +1, except in Ga-rich films with no In.", "r²SCAN": 1.62, "LAK": 1.8, "HSE06": 1.66}, {"note": "Its form is shallow in r²SCAN, and may ionise in a larger cell. Its form is of a sort that in HSE06 is almost never as stable as charge +1, except in Ga-rich films with no In."}, {"member": "cell 1, site 87, O 84 (Zn3)", "note": "Its form is shallow in r²SCAN, and may ionise in a larger cell. Its form leaves a lasting rearrangement of the film. Its form is of a sort that in HSE06 is almost never as stable as charge +1, except in Ga-rich films with no In.", "r²SCAN": 1.78, "LAK": 1.93, "HSE06": 1.79}, {"member": "cell 1, site 97, O 73 (In2Zn)", "note": "Its form is shallow in r²SCAN, and may ionise in a larger cell. Its form leaves a lasting rearrangement of the film. Its form is of a sort that in HSE06 is almost never as stable as charge +1, except in Ga-rich films with no In.", "r²SCAN": 1.23, "LAK": 1.34, "HSE06": 1.24}, {"member": "cell 2, site 108, O 79 (In3)", "note": "Its form is shallow in r²SCAN, and may ionise in a larger cell. Its form leaves a lasting rearrangement of the film. Its form is of a sort that in HSE06 is almost never as stable as charge +1, except in Ga-rich films with no In.", "r²SCAN": 1.39, "LAK": 1.54, "HSE06": 1.38}, {"note": "Its form is shallow in r²SCAN, and may ionise in a larger cell. Its form leaves a lasting rearrangement of the film. Its form is of a sort that in HSE06 is almost never as stable as charge +1, except in Ga-rich films with no In.", "r²SCAN": 0.92, "LAK": 0.96, "HSE06": 0.86}, {"member": "cell 2, site 75, O 113 (In2Zn)", "note": "Its form is shallow in r²SCAN, and may ionise in a larger cell. Its form leaves a lasting rearrangement of the film. Its form is of a sort that in HSE06 is almost never as stable as charge +1, except in Ga-rich films with no In.", "r²SCAN": 1.24, "LAK": 1.36, "HSE06": 1.26}, {"member": "cell 2, site 93, O 130 (InZn)", "note": "Its form is shallow in r²SCAN, and may ionise in a larger cell. Its form lies over another that a wider search found at its site. Its form is of a sort that in HSE06 is almost never as stable as charge +1, except in Ga-rich films with no In.", "r²SCAN": 0.1, "HSE06": 0.04}, {"member": "cell 3, site 123, O 125 (InZn)", "note": "Its form is of a sort that in HSE06 is almost never as stable as charge +1, except in Ga-rich films with no In.", "r²SCAN": 0.44, "LAK": 0.56}, {"member": "cell 3, site 139, O 110 (In2)", "note": "Its form is shallow in r²SCAN, and may ionise in a larger cell. Its form is of a sort that in HSE06 is almost never as stable as charge +1, except in Ga-rich films with no In.", "r²SCAN": 0.79, "LAK": 0.92, "HSE06": 0.8}, {"member": "cell 3, site 153, O 81 (In3)", "note": "Its form is shallow in r²SCAN, and may ionise in a larger cell. Its form leaves a lasting rearrangement of the film. Its form is of a sort that in HSE06 is almost never as stable as charge +1, except in Ga-rich films with no In. Its form relaxes to another structure in HSE06.", "r²SCAN": 1.69, "LAK": 1.84, "HSE06": 1.74}, {"member": "cell 3, site 90, O 92 (In2Zn)", "note": "Its form leaves a lasting rearrangement of the film. Its form is of a sort that in HSE06 is almost never as stable as charge +1, except in Ga-rich films with no In.", "r²SCAN": 0.46, "LAK": 0.57, "HSE06": 0.46}, {"note": "Its form is shallow in r²SCAN, and may ionise in a larger cell. Its form leaves a lasting rearrangement of the film. Its form is of a sort that in HSE06 is almost never as stable as charge +1, except in Ga-rich films with no In.", "r²SCAN": 0.9, "LAK": 1.02, "HSE06": 0.9}, {"member": "cell 4, site 126, O 108 (In2Zn)", "note": "Its form is of a sort that in HSE06 is almost never as stable as charge +1, except in Ga-rich films with no In.", "r²SCAN": 0.66, "LAK": 0.77, "HSE06": 0.64}, {"member": "cell 4, site 139, O 97 (In3)", "note": "Its form leaves a lasting rearrangement of the film. Its form is of a sort that in HSE06 is almost never as stable as charge +1, except in Ga-rich films with no In.", "r²SCAN": 1.09, "LAK": 1.22, "HSE06": 1.1}, {"member": "cell 4, site 161, O 158 (In2Zn)", "note": "Its form is shallow in r²SCAN, and may ionise in a larger cell. Its form leaves a lasting rearrangement of the film. Its form lies over another that a wider search found at its site. Its form is of a sort that in HSE06 is almost never as stable as charge +1, except in Ga-rich films with no In.", "r²SCAN": 1.48, "LAK": 1.66, "HSE06": 1.5}, {"member": "cell 4, site 161, from a search of the whole cell, O 158 (In2Zn)", "note": "Its form leaves a lasting rearrangement of the film. Its form is of a sort that in HSE06 is almost never as stable as charge +1, except in Ga-rich films with no In.", "r²SCAN": 1.11, "LAK": 1.24, "HSE06": 1.12}, {"member": "cell 5, site 105, O 105 (Zn3)", "note": "Its form is shallow in r²SCAN, and may ionise in a larger cell. Its form is of a sort that in HSE06 is almost never as stable as charge +1, except in Ga-rich films with no In.", "r²SCAN": 0.98, "LAK": 1.05, "HSE06": 0.9}, {"member": "cell 5, site 127, O 110 (In2)", "note": "Its form is shallow in r²SCAN, and may ionise in a larger cell. Its form leaves a lasting rearrangement of the film. Its form is of a sort that in HSE06 is almost never as stable as charge +1, except in Ga-rich films with no In.", "r²SCAN": 1.13, "LAK": 1.29, "HSE06": 1.15}, {"note": "Its form is shallow in r²SCAN, and may ionise in a larger cell. Its form is of a sort that in HSE06 is almost never as stable as charge +1, except in Ga-rich films with no In."}, {"member": "cell 5, site 97, O 122 (In3)", "note": "Its form is shallow in r²SCAN, and may ionise in a larger cell. Its form lies over another that a wider search found at its site. Its form is of a sort that in HSE06 is almost never as stable as charge +1, except in Ga-rich films with no In.", "r²SCAN": 0.89, "LAK": 1.02, "HSE06": 0.9}, {"member": "cell 6, site 116, O 118 (Zn3)", "note": "Its form is shallow in r²SCAN, and may ionise in a larger cell. Its form is of a sort that in HSE06 is almost never as stable as charge +1, except in Ga-rich films with no In.", "LAK": 1.62, "HSE06": 1.53}, {"member": "cell 6, site 132, O 150 (Zn2)", "note": "Its form is shallow in r²SCAN, and may ionise in a larger cell. Its form is of a sort that in HSE06 is almost never as stable as charge +1, except in Ga-rich films with no In.", "r²SCAN": 0.92, "HSE06": 0.85}, {"note": "Its form is shallow in r²SCAN, and may ionise in a larger cell. Its form lies over another that a wider search found at its site. Its form is of a sort that in HSE06 is almost never as stable as charge +1, except in Ga-rich films with no In.", "r²SCAN": 0.15, "LAK": 0.28, "HSE06": 0.09}, {"member": "cell 6, site 82, O 136 (InZn2)", "note": "Its form is shallow in r²SCAN, and may ionise in a larger cell. Its form is of a sort that in HSE06 is almost never as stable as charge +1, except in Ga-rich films with no In.", "r²SCAN": 1.5, "LAK": 1.6, "HSE06": 1.47}, {"member": "cell 7, site 108, O 77 (In2)", "note": "Its form is shallow in r²SCAN, and may ionise in a larger cell. Its form leaves a lasting rearrangement of the film. Its form is of a sort that in HSE06 is almost never as stable as charge +1, except in Ga-rich films with no In.", "r²SCAN": 0.85, "LAK": 1.0, "HSE06": 0.83}, {"member": "cell 7, site 131, O 158 (In2)", "note": "Its form is shallow in r²SCAN, and may ionise in a larger cell. Its form lies over another that a wider search found at its site. Its form is of a sort that in HSE06 is almost never as stable as charge +1, except in Ga-rich films with no In.", "r²SCAN": 1.02, "LAK": 1.17, "HSE06": 1.0}, {"member": "cell 7, site 147, O 79 (InZn2)", "note": "Its form is shallow in r²SCAN, and may ionise in a larger cell. Its form lies over another that a wider search found at its site. Its form is of a sort that in HSE06 is almost never as stable as charge +1, except in Ga-rich films with no In.", "r²SCAN": 1.11, "LAK": 1.21, "HSE06": 1.01}, {"member": "cell 7, site 147, from a search of the whole cell, O 106 (In2Zn)", "note": "Its form is shallow in r²SCAN, and may ionise in a larger cell. Its form leaves a lasting rearrangement of the film. Its form is of a sort that in HSE06 is almost never as stable as charge +1, except in Ga-rich films with no In.", "r²SCAN": 1.53, "LAK": 1.69, "HSE06": 1.53}, {"note": "Its form is shallow in r²SCAN, and may ionise in a larger cell. Its form leaves a lasting rearrangement of the film. Its form is of a sort that in HSE06 is almost never as stable as charge +1, except in Ga-rich films with no In.", "r²SCAN": 0.52, "LAK": 0.6, "HSE06": 0.45}]}, {"quantity": "the O 1s shift of a hydroxyl's O at charge +1, with the hole, in eV", "methods_and_checks": ["Plane-wave PAW DFT in VASP 6.6.1, with the potentials In_d, Ga_d_GW, Zn, O and H, at 450 eV, in a periodic amorphous cell of about 72 metal atoms, made self-consistent at the one k-point (¼, ¼, ¼). Each run begins with a rough one in PBEsol, which in a charged cell gives a BRMIX warning, as it starts from neutral atoms. Every run is a single point at a structure that r²SCAN relaxed in our DFT code, in a cell that a learned potential had quenched. A defect's structure is a minimum from a search about one site. It needn't be the lowest there, nor its charge the stable one. The cell has one defect for about 100 O, and a uniform background cancels any charge. Its O are matched to the perfect film's by the least movement, which also names any vacant site, and a distance from the defect is from the nearest of that site and its H. r²SCAN and LAK are meta-GGAs, and HSE06 is a screened hybrid. A shift is a core electron's binding energy, as XPS sees it, less its element's mean in the perfect cell. An initial-state shift has no hole, and is that of the depth of r²SCAN's 1s level, for the metals too. A shift with the hole comes from the cost in total energy of taking an electron from one atom's O 1s, In 3d, Ga 2p or Zn 2p shell and out of the cell, while the valence electrons relax, without spin, and the atoms and the other core electrons are held. That cost less the 1s level's depth is set against its mean over eight O, or two atoms of that metal, drawn at random from the perfect cell, and the difference is added to the initial-state shift. A defect's cell is aligned with the perfect one on the levels of the half of the atoms that lie furthest from the defect. The atoms described are any hydroxyl's O, the nearest metal to any H on metal and, where electrons are trapped, the nearby metal or pair of metals whose spheres gain most s electrons in r²SCAN. Beside an H, those must also match the metals that hold the electrons in our DFT code. If that leaves no O or no metal, the most changed one is added, which is that within 4 Å whose 1s level the defect moves most, up or down. In, Ga and Zn count as bonded to O within 2.65, 2.35 and 2.5 Å, and to H within 2.45, 2.2 and 2.25, and H to O within 1.3. An initial-state shift can have the wrong sign beside a defect: in our first 450 or so defects, r²SCAN's hole added 0.4 to 1.0 eV at a hydroxyl, and took 0.3 to 1.0 eV from a metal with trapped electrons, 0.2 ± 0.1 from a hydride's metal and 0.1 ± 0.2 from an O beside a vacancy. Beside a charged defect that was alone, with no free carriers, the shifts would be roughly 0.2 eV higher for each positive charge and lower for each negative one, which can be 100% of them, and that isn't added. The few drawn atoms leave the zero of the shifts with a hole unsure by about 0.04 eV, or 8% of a shift of 0.5 eV. In five defects' cells, a cutoff of 600 eV or four k-points moved r²SCAN's shifts by at most 0.01 eV, or 2% of their mean size. Between gases, such shifts were within about 5% of those of PySCF with all electrons, though each metal had only two or three gases. No larger cell was tried, and no second code has repeated a film. Against hydroxyls' measured O 1s shifts in eight crystalline hydroxides and oxyhydroxides, r²SCAN's were 14% (0.16 eV) off on average, mostly too small, which passes our bar of 25%. LAK's and HSE06's were 12% off. In amorphous InGaZnO₄, ZnGa₂O₄ and ZnAl₂O₄, seven separations of O 1s from a metal's line, less the same in that metal's own oxide, were 92% (0.23 eV) off in r²SCAN, which misses that bar, though the sources themselves scatter by 0.1 to 0.3 eV. The shifts of metal–metal bonds in GaSe and InSe had the right sign and were 33% too small, but are too few for a test. No shift at a vacancy or a hydride was checked."], "members": [{"member": "cell 1, site 74, O 74 (In2Zn)", "note": "Its form leaves a lasting rearrangement of the film.", "r²SCAN": 1.46, "HSE06": 1.49}, {"member": "cell 1, site 76, O 96 (In2Zn)", "note": "Its form leaves a lasting rearrangement of the film.", "LAK": 1.86, "HSE06": 1.72}, {"member": "cell 1, site 87, O 84 (Zn3)", "note": "Its form leaves a lasting rearrangement of the film. Its form relaxes to another structure in HSE06.", "r²SCAN": 2.0, "LAK": 2.15, "HSE06": 2.04}, {"member": "cell 1, site 97, O 146 (In3)", "note": "Its form leaves a lasting rearrangement of the film.", "r²SCAN": 2.15, "LAK": 2.34, "HSE06": 2.2}, {"member": "cell 2, site 108, O 154 (InZn2)", "note": "Its form leaves a lasting rearrangement of the film.", "r²SCAN": 2.05, "LAK": 2.18, "HSE06": 2.07}, {"r²SCAN": 1.61, "LAK": 1.74, "HSE06": 1.62}, {"member": "cell 2, site 75, O 113 (In3)", "r²SCAN": 1.69, "LAK": 1.92, "HSE06": 1.72}, {"r²SCAN": 2.14, "LAK": 2.29, "HSE06": 2.16}, {"member": "cell 3, site 123, O 91 (Zn3)", "r²SCAN": 0.65, "LAK": 0.75, "HSE06": 0.64}, {"member": "cell 3, site 139, O 129 (In2Zn)", "note": "Its form leaves a lasting rearrangement of the film.", "r²SCAN": 0.69, "LAK": 0.8, "HSE06": 0.71}, {"note": "Its form leaves a lasting rearrangement of the film.", "LAK": 1.21, "HSE06": 1.13}, {"member": "cell 3, site 90, O 90 (InZn2)", "r²SCAN": 1.19, "LAK": 1.34, "HSE06": 1.21}, {"member": "cell 4, site 109, O 122 (In3)", "note": "Its form leaves a lasting rearrangement of the film.", "r²SCAN": 1.39, "LAK": 1.54, "HSE06": 1.41}, {"member": "cell 4, site 139, O 85 (In2Zn)", "r²SCAN": 1.37, "LAK": 1.52, "HSE06": 1.41}, {"member": "cell 4, site 161, O 161 (Zn3)", "note": "Its form leaves a lasting rearrangement of the film.", "r²SCAN": 1.33, "LAK": 1.42, "HSE06": 1.33}, {"member": "cell 5, site 105, O 105 (InZn2)", "r²SCAN": 1.91, "LAK": 2.0, "HSE06": 1.98}, {"member": "cell 5, site 127, O 127 (InZn2)", "r²SCAN": 1.81, "LAK": 1.92, "HSE06": 1.84}, {"r²SCAN": 1.49, "LAK": 1.66, "HSE06": 1.51}, {"member": "cell 5, site 97, O 97 (In2Zn)", "r²SCAN": 1.25, "LAK": 1.42, "HSE06": 1.27}, {"member": "cell 6, site 116, O 116 (In2Zn)", "LAK": 1.35, "HSE06": 1.22}, {"member": "cell 6, site 132, O 109 (InZn2)", "note": "Its form leaves a lasting rearrangement of the film.", "r²SCAN": 1.67, "LAK": 1.85, "HSE06": 1.68}, {"r²SCAN": 1.5, "LAK": 1.66, "HSE06": 1.54}, {"member": "cell 6, site 82, O 161 (In3)", "note": "Its form lies over another that a wider search found at its site.", "r²SCAN": 1.24, "LAK": 1.39, "HSE06": 1.29}, {"member": "cell 6, site 82, from a later search, O 161 (In3)", "note": "Its form leaves a lasting rearrangement of the film.", "r²SCAN": 1.31, "LAK": 1.46, "HSE06": 1.36}, {"member": "cell 7, site 108, O 142 (In2Zn)", "LAK": 1.34}, {"member": "cell 7, site 131, O 117 (In3)", "r²SCAN": 1.98, "LAK": 2.19, "HSE06": 2.01}, {"member": "cell 7, site 147, O 73 (Zn3)", "r²SCAN": 1.52, "LAK": 1.66, "HSE06": 1.53}, {"r²SCAN": 1.59, "LAK": 1.76, "HSE06": 1.61}]}, {"quantity": "the Zn 2p shift of a metal with a share of the trapped electrons at charge −1 (with two electrons trapped on metals), with the hole, in eV", "methods_and_checks": ["Plane-wave PAW DFT in VASP 6.6.1, with the potentials In_d, Ga_d_GW, Zn, O and H, at 450 eV, in a periodic amorphous cell of about 72 metal atoms, made self-consistent at the one k-point (¼, ¼, ¼). Each run begins with a rough one in PBEsol, which in a charged cell gives a BRMIX warning, as it starts from neutral atoms. Every run is a single point at a structure that r²SCAN relaxed in our DFT code, in a cell that a learned potential had quenched. A defect's structure is a minimum from a search about one site. It needn't be the lowest there, nor its charge the stable one. The cell has one defect for about 100 O, and a uniform background cancels any charge. Its O are matched to the perfect film's by the least movement, which also names any vacant site, and a distance from the defect is from the nearest of that site and its H. r²SCAN and LAK are meta-GGAs, and HSE06 is a screened hybrid. A shift is a core electron's binding energy, as XPS sees it, less its element's mean in the perfect cell. An initial-state shift has no hole, and is that of the depth of r²SCAN's 1s level, for the metals too. A shift with the hole comes from the cost in total energy of taking an electron from one atom's O 1s, In 3d, Ga 2p or Zn 2p shell and out of the cell, while the valence electrons relax, without spin, and the atoms and the other core electrons are held. That cost less the 1s level's depth is set against its mean over eight O, or two atoms of that metal, drawn at random from the perfect cell, and the difference is added to the initial-state shift. A defect's cell is aligned with the perfect one on the levels of the half of the atoms that lie furthest from the defect. The atoms described are any hydroxyl's O, the nearest metal to any H on metal and, where electrons are trapped, the nearby metal or pair of metals whose spheres gain most s electrons in r²SCAN. Beside an H, those must also match the metals that hold the electrons in our DFT code. If that leaves no O or no metal, the most changed one is added, which is that within 4 Å whose 1s level the defect moves most, up or down. In, Ga and Zn count as bonded to O within 2.65, 2.35 and 2.5 Å, and to H within 2.45, 2.2 and 2.25, and H to O within 1.3. An initial-state shift can have the wrong sign beside a defect: in our first 450 or so defects, r²SCAN's hole added 0.4 to 1.0 eV at a hydroxyl, and took 0.3 to 1.0 eV from a metal with trapped electrons, 0.2 ± 0.1 from a hydride's metal and 0.1 ± 0.2 from an O beside a vacancy. Beside a charged defect that was alone, with no free carriers, the shifts would be roughly 0.2 eV higher for each positive charge and lower for each negative one, which can be 100% of them, and that isn't added. The few drawn atoms leave the zero of the shifts with a hole unsure by about 0.04 eV, or 8% of a shift of 0.5 eV. In five defects' cells, a cutoff of 600 eV or four k-points moved r²SCAN's shifts by at most 0.01 eV, or 2% of their mean size. Between gases, such shifts were within about 5% of those of PySCF with all electrons, though each metal had only two or three gases. No larger cell was tried, and no second code has repeated a film. Against hydroxyls' measured O 1s shifts in eight crystalline hydroxides and oxyhydroxides, r²SCAN's were 14% (0.16 eV) off on average, mostly too small, which passes our bar of 25%. LAK's and HSE06's were 12% off. In amorphous InGaZnO₄, ZnGa₂O₄ and ZnAl₂O₄, seven separations of O 1s from a metal's line, less the same in that metal's own oxide, were 92% (0.23 eV) off in r²SCAN, which misses that bar, though the sources themselves scatter by 0.1 to 0.3 eV. The shifts of metal–metal bonds in GaSe and InSe had the right sign and were 33% too small, but are too few for a test. No shift at a vacancy or a hydride was checked."], "members": [{"member": "cell 1, site 74, Zn 56 (3 O)", "note": "Its form leaves a lasting rearrangement of the film. Its form is of a sort that in HSE06 is almost never as stable as charge +1, except in Ga-rich films with no In.", "LAK": 0.17}, {"member": "cell 1, site 87, Zn 69 (3 O)", "note": "Its form is shallow in r²SCAN, and may ionise in a larger cell. Its form leaves a lasting rearrangement of the film. Its form is of a sort that in HSE06 is almost never as stable as charge +1, except in Ga-rich films with no In.", "r²SCAN": -0.38, "LAK": -0.47, "HSE06": -0.42}, {"member": "cell 1, site 97, Zn 56 (3 O)", "note": "Its form is shallow in r²SCAN, and may ionise in a larger cell. Its form leaves a lasting rearrangement of the film. Its form is of a sort that in HSE06 is almost never as stable as charge +1, except in Ga-rich films with no In.", "r²SCAN": -0.12, "LAK": -0.18, "HSE06": -0.17}, {"member": "cell 2, site 108, Zn 51 (3 O)", "note": "Its form is shallow in r²SCAN, and may ionise in a larger cell. Its form leaves a lasting rearrangement of the film. Its form is of a sort that in HSE06 is almost never as stable as charge +1, except in Ga-rich films with no In.", "r²SCAN": 0.15, "LAK": 0.09, "HSE06": 0.09}, {"member": "cell 4, site 126, Zn 47 (3 O)", "note": "Its form is of a sort that in HSE06 is almost never as stable as charge +1, except in Ga-rich films with no In.", "r²SCAN": 0.16, "LAK": 0.1, "HSE06": 0.12}, {"member": "cell 4, site 139, Zn 56 (3 O)", "note": "Its form leaves a lasting rearrangement of the film. Its form is of a sort that in HSE06 is almost never as stable as charge +1, except in Ga-rich films with no In.", "r²SCAN": -0.09, "LAK": -0.18, "HSE06": -0.14}, {"member": "cell 5, site 127, Zn 68 (3 O)", "note": "Its form is shallow in r²SCAN, and may ionise in a larger cell. Its form leaves a lasting rearrangement of the film. Its form is of a sort that in HSE06 is almost never as stable as charge +1, except in Ga-rich films with no In.", "r²SCAN": -0.03, "LAK": -0.1, "HSE06": -0.11}, {"member": "cell 6, site 132, Zn 51 (3 O)", "note": "Its form is shallow in r²SCAN, and may ionise in a larger cell. Its form is of a sort that in HSE06 is almost never as stable as charge +1, except in Ga-rich films with no In.", "LAK": -0.3}, {"note": "Its form is shallow in r²SCAN, and may ionise in a larger cell. Its form lies over another that a wider search found at its site. Its form is of a sort that in HSE06 is almost never as stable as charge +1, except in Ga-rich films with no In."}, {"member": "cell 7, site 131, Zn 37 (3 O)", "note": "Its form is shallow in r²SCAN, and may ionise in a larger cell. Its form lies over another that a wider search found at its site. Its form is of a sort that in HSE06 is almost never as stable as charge +1, except in Ga-rich films with no In.", "LAK": -0.45, "HSE06": -0.47}, {"member": "cell 7, site 147, Zn 71 (3 O)", "note": "Its form is shallow in r²SCAN, and may ionise in a larger cell. Its form lies over another that a wider search found at its site. Its form is of a sort that in HSE06 is almost never as stable as charge +1, except in Ga-rich films with no In.", "r²SCAN": -0.12, "HSE06": -0.24}, {"member": "cell 7, site 147, from a search of the whole cell, Zn 71 (3 O)", "note": "Its form is shallow in r²SCAN, and may ionise in a larger cell. Its form leaves a lasting rearrangement of the film. Its form is of a sort that in HSE06 is almost never as stable as charge +1, except in Ga-rich films with no In.", "r²SCAN": -0.09, "LAK": -0.17, "HSE06": -0.14}, {"note": "Its form is shallow in r²SCAN, and may ionise in a larger cell. Its form leaves a lasting rearrangement of the film. Its form is of a sort that in HSE06 is almost never as stable as charge +1, except in Ga-rich films with no In.", "r²SCAN": -0.2, "LAK": -0.3}]}, {"quantity": "the Zn 2p shift of the nearest metal to an H on metal at charge −1, with the hole, in eV", "methods_and_checks": ["Plane-wave PAW DFT in VASP 6.6.1, with the potentials In_d, Ga_d_GW, Zn, O and H, at 450 eV, in a periodic amorphous cell of about 72 metal atoms, made self-consistent at the one k-point (¼, ¼, ¼). Each run begins with a rough one in PBEsol, which in a charged cell gives a BRMIX warning, as it starts from neutral atoms. Every run is a single point at a structure that r²SCAN relaxed in our DFT code, in a cell that a learned potential had quenched. A defect's structure is a minimum from a search about one site. It needn't be the lowest there, nor its charge the stable one. The cell has one defect for about 100 O, and a uniform background cancels any charge. Its O are matched to the perfect film's by the least movement, which also names any vacant site, and a distance from the defect is from the nearest of that site and its H. r²SCAN and LAK are meta-GGAs, and HSE06 is a screened hybrid. A shift is a core electron's binding energy, as XPS sees it, less its element's mean in the perfect cell. An initial-state shift has no hole, and is that of the depth of r²SCAN's 1s level, for the metals too. A shift with the hole comes from the cost in total energy of taking an electron from one atom's O 1s, In 3d, Ga 2p or Zn 2p shell and out of the cell, while the valence electrons relax, without spin, and the atoms and the other core electrons are held. That cost less the 1s level's depth is set against its mean over eight O, or two atoms of that metal, drawn at random from the perfect cell, and the difference is added to the initial-state shift. A defect's cell is aligned with the perfect one on the levels of the half of the atoms that lie furthest from the defect. The atoms described are any hydroxyl's O, the nearest metal to any H on metal and, where electrons are trapped, the nearby metal or pair of metals whose spheres gain most s electrons in r²SCAN. Beside an H, those must also match the metals that hold the electrons in our DFT code. If that leaves no O or no metal, the most changed one is added, which is that within 4 Å whose 1s level the defect moves most, up or down. In, Ga and Zn count as bonded to O within 2.65, 2.35 and 2.5 Å, and to H within 2.45, 2.2 and 2.25, and H to O within 1.3. An initial-state shift can have the wrong sign beside a defect: in our first 450 or so defects, r²SCAN's hole added 0.4 to 1.0 eV at a hydroxyl, and took 0.3 to 1.0 eV from a metal with trapped electrons, 0.2 ± 0.1 from a hydride's metal and 0.1 ± 0.2 from an O beside a vacancy. Beside a charged defect that was alone, with no free carriers, the shifts would be roughly 0.2 eV higher for each positive charge and lower for each negative one, which can be 100% of them, and that isn't added. The few drawn atoms leave the zero of the shifts with a hole unsure by about 0.04 eV, or 8% of a shift of 0.5 eV. In five defects' cells, a cutoff of 600 eV or four k-points moved r²SCAN's shifts by at most 0.01 eV, or 2% of their mean size. Between gases, such shifts were within about 5% of those of PySCF with all electrons, though each metal had only two or three gases. No larger cell was tried, and no second code has repeated a film. Against hydroxyls' measured O 1s shifts in eight crystalline hydroxides and oxyhydroxides, r²SCAN's were 14% (0.16 eV) off on average, mostly too small, which passes our bar of 25%. LAK's and HSE06's were 12% off. In amorphous InGaZnO₄, ZnGa₂O₄ and ZnAl₂O₄, seven separations of O 1s from a metal's line, less the same in that metal's own oxide, were 92% (0.23 eV) off in r²SCAN, which misses that bar, though the sources themselves scatter by 0.1 to 0.3 eV. The shifts of metal–metal bonds in GaSe and InSe had the right sign and were 33% too small, but are too few for a test. No shift at a vacancy or a hydride was checked."], "members": [{"member": "cell 1, site 76, Zn 69 (3 O and 1 H)", "note": "Its form is of a sort that usually isn't the lowest at this charge.", "r²SCAN": -0.24, "HSE06": -0.26}, {"member": "cell 1, site 87, Zn 69 (3 O and 1 H)", "note": "Its form leaves a lasting rearrangement of the film. Its form is of a sort that usually isn't the lowest at this charge.", "r²SCAN": -0.24, "LAK": -0.32, "HSE06": -0.24}, {"member": "cell 1, site 97, Zn 57 (3 O and 1 H)", "note": "Its form leaves a lasting rearrangement of the film. Its form is of a sort that usually isn't the lowest at this charge.", "r²SCAN": 0.25, "LAK": 0.24}, {"note": "Its form leaves a lasting rearrangement of the film. Its form is of a sort that usually isn't the lowest at this charge.", "LAK": 0.4}, {"member": "cell 2, site 93, Zn 37 (3 O and 1 H)", "note": "Its form leaves a lasting rearrangement of the film. Its form is of a sort that usually isn't the lowest at this charge.", "r²SCAN": 0.13, "LAK": 0.09, "HSE06": 0.11}, {"member": "cell 3, site 123, Zn 51 (4 O and 1 H)", "note": "Its form is of a sort that usually isn't the lowest at this charge.", "r²SCAN": -0.07, "LAK": -0.1, "HSE06": -0.08}, {"member": "cell 3, site 153, Zn 51 (4 O and 1 H)", "note": "Its form is of a sort that usually isn't the lowest at this charge.", "r²SCAN": 0.12, "LAK": 0.08, "HSE06": 0.14}, {"member": "cell 3, site 90, Zn 64 (4 O and 1 H)", "note": "Its form is shallow in r²SCAN, and may ionise in a larger cell. Its form is of a sort that usually isn't the lowest at this charge.", "r²SCAN": -0.42, "LAK": -0.49, "HSE06": -0.45}, {"member": "cell 4, site 109, Zn 62 (3 O and 1 H)", "note": "Its form is of a sort that usually isn't the lowest at this charge.", "LAK": 0.22}, {"member": "cell 4, site 139, Zn 55 (3 O and 1 H)", "note": "Its form is of a sort that usually isn't the lowest at this charge.", "r²SCAN": -0.13, "LAK": -0.2, "HSE06": -0.15}, {"member": "cell 5, site 105, Zn 69 (3 O and 1 H)", "note": "Its form is of a sort that usually isn't the lowest at this charge.", "r²SCAN": -0.4, "LAK": -0.48, "HSE06": -0.45}, {"member": "cell 5, site 127, from a later search, Zn 46 (3 O and 1 H)", "note": "Its form leaves a lasting rearrangement of the film. Its form is of a sort that usually isn't the lowest at this charge.", "r²SCAN": 0.18, "LAK": 0.16}, {"member": "cell 6, site 132, Zn 46 (4 O and 1 H)", "note": "Its form is of a sort that usually isn't the lowest at this charge.", "r²SCAN": -0.08, "LAK": -0.12, "HSE06": -0.13}, {"note": "Its form leaves a lasting rearrangement of the film. Its form is of a sort that usually isn't the lowest at this charge.", "LAK": 0.38}, {"member": "cell 6, site 82, Zn 50 (3 O and 1 H)", "note": "Its form is of a sort that usually isn't the lowest at this charge.", "r²SCAN": 0.09, "LAK": 0.0, "HSE06": 0.06}, {"member": "cell 7, site 131, Zn 48 (3 O and 1 H)", "note": "Its form leaves a lasting rearrangement of the film. Its form is of a sort that usually isn't the lowest at this charge.", "r²SCAN": 0.13, "LAK": 0.1, "HSE06": 0.11}, {"member": "cell 7, site 147, Zn 54 (3 O and 1 H)", "note": "Its form leaves a lasting rearrangement of the film. Its form is of a sort that usually isn't the lowest at this charge.", "LAK": 0.29, "HSE06": 0.3}, {"note": "Its form leaves a lasting rearrangement of the film. Its form is of a sort that usually isn't the lowest at this charge.", "r²SCAN": -0.13, "HSE06": -0.17}]}, {"quantity": "the Zn 2p shift of the most changed metal within 4 Å at charge +1, with the hole, in eV", "methods_and_checks": ["Plane-wave PAW DFT in VASP 6.6.1, with the potentials In_d, Ga_d_GW, Zn, O and H, at 450 eV, in a periodic amorphous cell of about 72 metal atoms, made self-consistent at the one k-point (¼, ¼, ¼). Each run begins with a rough one in PBEsol, which in a charged cell gives a BRMIX warning, as it starts from neutral atoms. Every run is a single point at a structure that r²SCAN relaxed in our DFT code, in a cell that a learned potential had quenched. A defect's structure is a minimum from a search about one site. It needn't be the lowest there, nor its charge the stable one. The cell has one defect for about 100 O, and a uniform background cancels any charge. Its O are matched to the perfect film's by the least movement, which also names any vacant site, and a distance from the defect is from the nearest of that site and its H. r²SCAN and LAK are meta-GGAs, and HSE06 is a screened hybrid. A shift is a core electron's binding energy, as XPS sees it, less its element's mean in the perfect cell. An initial-state shift has no hole, and is that of the depth of r²SCAN's 1s level, for the metals too. A shift with the hole comes from the cost in total energy of taking an electron from one atom's O 1s, In 3d, Ga 2p or Zn 2p shell and out of the cell, while the valence electrons relax, without spin, and the atoms and the other core electrons are held. That cost less the 1s level's depth is set against its mean over eight O, or two atoms of that metal, drawn at random from the perfect cell, and the difference is added to the initial-state shift. A defect's cell is aligned with the perfect one on the levels of the half of the atoms that lie furthest from the defect. The atoms described are any hydroxyl's O, the nearest metal to any H on metal and, where electrons are trapped, the nearby metal or pair of metals whose spheres gain most s electrons in r²SCAN. Beside an H, those must also match the metals that hold the electrons in our DFT code. If that leaves no O or no metal, the most changed one is added, which is that within 4 Å whose 1s level the defect moves most, up or down. In, Ga and Zn count as bonded to O within 2.65, 2.35 and 2.5 Å, and to H within 2.45, 2.2 and 2.25, and H to O within 1.3. An initial-state shift can have the wrong sign beside a defect: in our first 450 or so defects, r²SCAN's hole added 0.4 to 1.0 eV at a hydroxyl, and took 0.3 to 1.0 eV from a metal with trapped electrons, 0.2 ± 0.1 from a hydride's metal and 0.1 ± 0.2 from an O beside a vacancy. Beside a charged defect that was alone, with no free carriers, the shifts would be roughly 0.2 eV higher for each positive charge and lower for each negative one, which can be 100% of them, and that isn't added. The few drawn atoms leave the zero of the shifts with a hole unsure by about 0.04 eV, or 8% of a shift of 0.5 eV. In five defects' cells, a cutoff of 600 eV or four k-points moved r²SCAN's shifts by at most 0.01 eV, or 2% of their mean size. Between gases, such shifts were within about 5% of those of PySCF with all electrons, though each metal had only two or three gases. No larger cell was tried, and no second code has repeated a film. Against hydroxyls' measured O 1s shifts in eight crystalline hydroxides and oxyhydroxides, r²SCAN's were 14% (0.16 eV) off on average, mostly too small, which passes our bar of 25%. LAK's and HSE06's were 12% off. In amorphous InGaZnO₄, ZnGa₂O₄ and ZnAl₂O₄, seven separations of O 1s from a metal's line, less the same in that metal's own oxide, were 92% (0.23 eV) off in r²SCAN, which misses that bar, though the sources themselves scatter by 0.1 to 0.3 eV. The shifts of metal–metal bonds in GaSe and InSe had the right sign and were 33% too small, but are too few for a test. No shift at a vacancy or a hydride was checked."], "members": [{"member": "cell 1, site 87, Zn 63 (4 O)", "note": "Its form leaves a lasting rearrangement of the film. Its form relaxes to another structure in HSE06.", "LAK": 0.22, "HSE06": 0.24}, {"member": "cell 2, site 108, Zn 44 (4 O)", "note": "Its form leaves a lasting rearrangement of the film.", "r²SCAN": 0.2, "LAK": 0.16}, {"r²SCAN": 0.08, "LAK": 0.07, "HSE06": 0.07}, {"member": "cell 2, site 75, Zn 45 (3 O)", "r²SCAN": 0.56, "LAK": 0.55, "HSE06": 0.56}, {"member": "cell 3, site 90, Zn 66 (5 O)", "r²SCAN": -0.15, "LAK": -0.15, "HSE06": -0.16}, {"member": "cell 4, site 139, Zn 55 (4 O)", "r²SCAN": 0.54, "LAK": 0.54, "HSE06": 0.54}, {"member": "cell 4, site 161, Zn 64 (5 O)", "note": "Its form leaves a lasting rearrangement of the film.", "LAK": -0.2, "HSE06": -0.22}, {"member": "cell 5, site 105, Zn 45 (3 O)", "r²SCAN": 0.77, "LAK": 0.76, "HSE06": 0.85}, {"member": "cell 5, site 127, Zn 55 (4 O)", "r²SCAN": 0.13, "LAK": 0.14, "HSE06": 0.15}, {"member": "cell 5, site 97, Zn 47 (4 O)", "LAK": 0.38}, {"member": "cell 6, site 116, Zn 48 (4 O)", "r²SCAN": 0.47, "LAK": 0.49, "HSE06": 0.46}, {"member": "cell 6, site 132, Zn 38 (4 O)", "note": "Its form leaves a lasting rearrangement of the film.", "r²SCAN": 0.87, "LAK": 0.86, "HSE06": 0.9}, {"member": "cell 7, site 108, Zn 59 (4 O)", "r²SCAN": 0.47, "LAK": 0.48, "HSE06": 0.49}, {"member": "cell 7, site 147, Zn 52 (4 O)", "r²SCAN": 0.22, "HSE06": 0.25}]}]}